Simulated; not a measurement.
{"material": "S in hcp Co at 700 K", "family": "solutes at the grain boundaries of liners, plugs and other chip metals", "design": {"metal": "hcp Co", "solute": "S", "kelvin": 700}, "subject": "A solute's segregation to high-angle grain boundaries of a metal", "method": "The DFT code: r²SCAN with PAW at 420 eV and Gaussian smearing of 0.2 eV, extrapolated to none, with spin where the host is Co, and a starting spin on solutes that may keep one. One solute lies in a crystal of 96 to 128 atoms, or at one of three high-angle boundaries in a periodic bicrystal of 80 to 112. The learned potential PET-OMat (or PET-MAD, for Ti, and for O and F in Co, Mo and W) picks up to four sites at each, and DFT relaxes them. The boundaries' widths, the harmonic vibrations and the thermal expansion come from such a potential. White and Coghlan's isotherm combines the sites. Each energy is corrected, from DFT's stress, for the strain that the cell would release if the grain could swell or the boundary widen. The boundary's stiffness is the potential's.", "check_against_measurements": {"summary": "No usable free energy of one solute was found measured in any of these metals, so the checks are on others. On fourteen pairs in Cu, Ni, Al, Pt and Nb, the change between two solutes was 0.28 eV off, against 0.46 for predicting no change, and on ten in Fe it was 0.55 against 0.35, mostly since P and S were 1.1 and 0.7 eV too strong, with nearly every large change in the right direction. The measured values were about 0.6 of ours, so the error grows with the strength. Four pairs in hcp metals were checked, which is too few for a verdict. Ca and Y in Mg (−0.37 and −0.25 eV) were near the −0.32 and −0.27 that we derived from single boundaries' profiles (Mouhib 2024, whose own value from the peak is about −0.16, and Robson 2016). Co and Cr in Zr were too strong by 1.2 and 0.5 eV, against tracer diffusion's −0.07 and 0 (Corvalán Moya 2007), and the cause is unchecked. In an as-grown Ru film, which needn't be at equilibrium, one impurity that segregates in our calculation wasn't enriched at the boundaries (Wang and co-workers). Nothing checks the deepest site or the added volume, and the clean boundaries' energies, which the reports print, failed a check against hot metals, by threefold in W and Mo.", "properties": {"free energy of segregation to the boundaries": {"bar": "unchecked", "least_change_taken_as_resolved": "0.7 eV"}}, "failed": {"a clean boundary's energy": "an error in a change of 0.60 in the logarithm, against a bar of 0.30 and 0.50 for predicting no change"}}, "limits": "Three ordered boundaries stand for a polycrystal's. The sites fill independently, so solutes neither attract nor repel one another, beyond their own images 5 to 10 Å away. Whether the solute would dissolve or precipitate isn't tested. A site is set aside if the boundary rebuilds around it and stays so without the solute. In the small cell one grain can slide about 1 Å towards a solute. Such sites are kept, and their number is rough. A solute with no preference comes out near −0.05 eV, since the sites that are counted can make several monolayers. The boundaries in Ti, hcp Co and Au include twins or other boundaries of low energy, since some that are more general rebuild in the potential. r²SCAN in the DFT code gives hcp Co a fault of −75 mJ/m², against a measured 27 (Korner 1983), and magnetises Pd, which is held nonmagnetic here. The causes are unchecked. A solute with spin starts from one state in each cell, and no lower one is sought. In test cells of non-magnetic metals, of which only Cu's had a grain boundary, other starts lowered none by more than 0.13 eV, except Co in Au (0.7 eV). At the twist boundaries of Ti and hcp Co, the k-mesh lacks some of the cell's symmetry along its long axis, which the DFT code may warn of. The effect wasn't measured.", "values": [{"property": "volume that one dissolved atom adds", "value": 2.096, "unit": "Å³"}, {"property": "free energy of segregation to the boundaries", "value": -0.162, "unit": "eV"}, {"property": "segregation energy at the deepest site that was calculated", "value": -0.606, "unit": "eV"}], "free_energy_of_segregation_eV_by_kelvin": {"400": -0.316, "500": -0.262, "600": -0.211, "700": -0.162, "800": -0.114, "900": -0.068}, "report": "Co is hcp here, with a = 2.471 Å, c = 4.017 Å and a bulk modulus of 233 GPa, and is ferromagnetic, with 1.89 µB an atom.\nIn the grain, S (in place of one Co, 12 neighbours at 2.48–2.50 Å and the next at 3.50) changes the volume by +2.10 Å³, or +20% of one Co atom's. The learned potential PET-OMat relaxed that cell, and r²SCAN relaxed it further.\nThe energy to move one S from the grain to each site, without vibrations, so that a negative one attracts it. The learned potential PET-OMat picked and first relaxed these sites, and r²SCAN in the DFT code relaxed them further wherever its forces asked for that. A site's number names a place in that clean boundary, and is the same for every solute in this metal. Its count can take in other sites that are nearly alike.\n  (11-22) twin, clean 0.46 J/m² at 0 K:\n    -0.49 eV, counted as 19.8 sites/nm² (in place of one Co, 0.2 Å from site 1, with like sites only 2.31 Å apart, 11 neighbours at 2.32–2.76 Å and the next at 3.30)\n    -0.28 eV, counted as 9.9 sites/nm² (in place of one Co, 0.2 Å from site 3, with like sites only 2.48 Å apart, 12 neighbours at 2.32–2.90 Å and the next at 3.33)\n    -0.22 eV, counted as 9.9 sites/nm² (interstitial, 9 neighbours at 2.12–2.78 Å and the next at 3.35)\n  (10-13) twin, clean 0.31 J/m² at 0 K:\n    -0.36 eV, counted as 5.3 sites/nm² (in place of one Co, 0.1 Å from site 1, with like sites only 2.33 Å apart, 11 neighbours at 2.32–2.60 Å and the next at 3.43)\n    -0.35 eV, counted as 5.3 sites/nm² (in place of one Co, 0.1 Å from site 1, with like sites only 2.33 Å apart, 11 neighbours at 2.31–2.59 Å and the next at 3.45)\n    -0.08 eV, counted as 5.3 sites/nm² (interstitial, with like sites only 2.47 Å apart, 9 neighbours at 2.09–2.63 Å and the next at 3.44)\n  Σ7(0001) twist, clean 0.39 J/m² at 0 K:\n    -0.61 eV, counted as 16.2 sites/nm² (in place of one Co, 0.5 Å from site 1, with like sites only 2.26 Å apart, 10 neighbours at 2.19–2.57 Å and the next at 3.24)\nTo the three boundaries together, at 700 K and a quarter of a monolayer, the free energy of segregation is -0.16 eV. It would be -0.51 without the vibrations and thermal expansion, which are the learned potential's, on the structures that it relaxed.\nThe isotherm gives every solute a lone atom's energy, even on neighbouring sites. If only every second one could fill where like sites are marked as close, and no site but those listed, the free energy would be -0.13 eV.", "cells": [{"cell": "clean grain", "dft_version": "0.2.0", "k_mesh": [3, 3, 3], "energy_eV": -492626.53589688503, "stress_GPa": [[-0.157, -0.0, 0.0], [-0.0, -0.157, -0.0], [0.0, -0.0, -0.4841]], "total_site_moment_bohr_magnetons": 181.34, "start_made_by": "the ideal lattice", "start_angstrom": {"symbols": ["Co", "Co", "Co", "Co", "Co", "Co", "Co", "Co", "Co", "Co", "Co", "Co", "Co", "Co", "Co", "Co", "Co", "Co", "Co", "Co", "Co", "Co", "Co", "Co", "Co", "Co", "Co", "Co", "Co", "Co", "Co", "Co", "Co", "Co", "Co", "Co", "Co", "Co", "Co", "Co", "Co", "Co", "Co", "Co", "Co", "Co", "Co", "Co", "Co", "Co", "Co", "Co", "Co", "Co", "Co", "Co", "Co", "Co", "Co", "Co", "Co", "Co", "Co", "Co", "Co", "Co", "Co", "Co", "Co", "Co", "Co", "Co", "Co", "Co", "Co", "Co", "Co", "Co", "Co", "Co", "Co", "Co", "Co", "Co", "Co", "Co", "Co", "Co", "Co", "Co", "Co", "Co", "Co", "Co", "Co", "Co"], "cell": [[9.8848, 0.0, 0.0], [-4.9424, 8.560488, 0.0], [0.0, 0.0, 12.0507]], "positions": [[0.0, 0.0, 0.0], [0.0, 1.426748, 2.00845], [0.0, 0.0, 4.0169], [0.0, 1.426748, 6.02535], [0.0, 0.0, 8.0338], [0.0, 1.426748, 10.04225], [-1.2356, 2.140122, 0.0], [-1.2356, 3.56687, 2.00845], [-1.2356, 2.140122, 4.0169], [-1.2356, 3.56687, 6.02535], [-1.2356, 2.140122, 8.0338], [-1.2356, 3.56687, 10.04225], [-2.4712, 4.280244, 0.0], [-2.4712, 5.706992, 2.00845], [-2.4712, 4.280244, 4.0169], [-2.4712, 5.706992, 6.02535], [-2.4712, 4.280244, 8.0338], [-2.4712, 5.706992, 10.04225], [-3.7068, 6.420366, 0.0], [-3.7068, 7.847114, 2.00845], [-3.7068, 6.420366, 4.0169], [-3.7068, 7.847114, 6.02535], [-3.7068, 6.420366, 8.0338], [-3.7068, 7.847114, 10.04225], [2.4712, 0.0, 0.0], [2.4712, 1.426748, 2.00845], [2.4712, 0.0, 4.0169], [2.4712, 1.426748, 6.02535], [2.4712, 0.0, 8.0338], [2.4712, 1.426748, 10.04225], [1.2356, 2.140122, 0.0], [1.2356, 3.56687, 2.00845], [1.2356, 2.140122, 4.0169], [1.2356, 3.56687, 6.02535], [1.2356, 2.140122, 8.0338], [1.2356, 3.56687, 10.04225], [0.0, 4.280244, 0.0], [0.0, 5.706992, 2.00845], [0.0, 4.280244, 4.0169], [0.0, 5.706992, 6.02535], [0.0, 4.280244, 8.0338], [0.0, 5.706992, 10.04225], [-1.2356, 6.420366, 0.0], [-1.2356, 7.847114, 2.00845], [-1.2356, 6.420366, 4.0169], [-1.2356, 7.847114, 6.02535], [-1.2356, 6.420366, 8.0338], [-1.2356, 7.847114, 10.04225], [4.9424, 0.0, 0.0], [4.9424, 1.426748, 2.00845], [4.9424, 0.0, 4.0169], [4.9424, 1.426748, 6.02535], [4.9424, 0.0, 8.0338], [4.9424, 1.426748, 10.04225], [3.7068, 2.140122, 0.0], [3.7068, 3.56687, 2.00845], [3.7068, 2.140122, 4.0169], [3.7068, 3.56687, 6.02535], [3.7068, 2.140122, 8.0338], [3.7068, 3.56687, 10.04225], [2.4712, 4.280244, 0.0], [2.4712, 5.706992, 2.00845], [2.4712, 4.280244, 4.0169], [2.4712, 5.706992, 6.02535], [2.4712, 4.280244, 8.0338], [2.4712, 5.706992, 10.04225], [1.2356, 6.420366, 0.0], [1.2356, 7.847114, 2.00845], [1.2356, 6.420366, 4.0169], [1.2356, 7.847114, 6.02535], [1.2356, 6.420366, 8.0338], [1.2356, 7.847114, 10.04225], [7.4136, 0.0, 0.0], [7.4136, 1.426748, 2.00845], [7.4136, 0.0, 4.0169], [7.4136, 1.426748, 6.02535], [7.4136, 0.0, 8.0338], [7.4136, 1.426748, 10.04225], [6.178, 2.140122, 0.0], [6.178, 3.56687, 2.00845], [6.178, 2.140122, 4.0169], [6.178, 3.56687, 6.02535], [6.178, 2.140122, 8.0338], [6.178, 3.56687, 10.04225], [4.9424, 4.280244, 0.0], [4.9424, 5.706992, 2.00845], [4.9424, 4.280244, 4.0169], [4.9424, 5.706992, 6.02535], [4.9424, 4.280244, 8.0338], [4.9424, 5.706992, 10.04225], [3.7068, 6.420366, 0.0], [3.7068, 7.847114, 2.00845], [3.7068, 6.420366, 4.0169], [3.7068, 7.847114, 6.02535], [3.7068, 6.420366, 8.0338], [3.7068, 7.847114, 10.04225]]}, "relaxed_by_dft_angstrom": {"symbols": ["Co", "Co", "Co", "Co", "Co", "Co", "Co", "Co", "Co", "Co", "Co", "Co", "Co", "Co", "Co", "Co", "Co", "Co", "Co", "Co", "Co", "Co", "Co", "Co", "Co", "Co", "Co", "Co", "Co", "Co", "Co", "Co", "Co", "Co", "Co", "Co", "Co", "Co", "Co", "Co", "Co", "Co", "Co", "Co", "Co", "Co", "Co", "Co", "Co", "Co", "Co", "Co", "Co", "Co", "Co", "Co", "Co", "Co", "Co", "Co", "Co", "Co", "Co", "Co", "Co", "Co", "Co", "Co", "Co", "Co", "Co", "Co", "Co", "Co", "Co", "Co", "Co", "Co", "Co", "Co", "Co", "Co", "Co", "Co", "Co", "Co", "Co", "Co", "Co", "Co", "Co", "Co", "Co", "Co", "Co", "Co"], "cell": [[9.8848, 0.0, 0.0], [-4.9424, 8.560488, 0.0], [0.0, 0.0, 12.0507]], "positions": [[-0.0, 0.0, -0.0], [-0.0, 1.426748, 2.00845], [-0.0, 0.0, 4.0169], [-0.0, 1.426748, 6.02535], [-0.0, 0.0, 8.0338], [-0.0, 1.426748, 10.04225], [-1.2356, 2.140122, -0.0], [-1.2356, 3.56687, 2.00845], [-1.2356, 2.140122, 4.0169], [-1.2356, 3.56687, 6.02535], [-1.2356, 2.140122, 8.0338], [-1.2356, 3.56687, 10.04225], [-2.4712, 4.280244, -0.0], [-2.4712, 5.706992, 2.00845], [-2.4712, 4.280244, 4.0169], [-2.4712, 5.706992, 6.02535], [-2.4712, 4.280244, 8.0338], [-2.4712, 5.706992, 10.04225], [-3.7068, 6.420366, -0.0], [-3.7068, 7.847114, 2.00845], [-3.7068, 6.420366, 4.0169], [-3.7068, 7.847114, 6.02535], [-3.7068, 6.420366, 8.0338], [-3.7068, 7.847114, 10.04225], [2.4712, 0.0, -0.0], [2.4712, 1.426748, 2.00845], [2.4712, 0.0, 4.0169], [2.4712, 1.426748, 6.02535], [2.4712, 0.0, 8.0338], [2.4712, 1.426748, 10.04225], [1.2356, 2.140122, -0.0], [1.2356, 3.56687, 2.00845], [1.2356, 2.140122, 4.0169], [1.2356, 3.56687, 6.02535], [1.2356, 2.140122, 8.0338], [1.2356, 3.56687, 10.04225], [-0.0, 4.280244, -0.0], [-0.0, 5.706992, 2.00845], [-0.0, 4.280244, 4.0169], [-0.0, 5.706992, 6.02535], [-0.0, 4.280244, 8.0338], [-0.0, 5.706992, 10.04225], [-1.2356, 6.420366, -0.0], [-1.2356, 7.847114, 2.00845], [-1.2356, 6.420366, 4.0169], [-1.2356, 7.847114, 6.02535], [-1.2356, 6.420366, 8.0338], [-1.2356, 7.847114, 10.04225], [4.9424, 0.0, -0.0], [4.9424, 1.426748, 2.00845], [4.9424, 0.0, 4.0169], [4.9424, 1.426748, 6.02535], [4.9424, 0.0, 8.0338], [4.9424, 1.426748, 10.04225], [3.7068, 2.140122, -0.0], [3.7068, 3.56687, 2.00845], [3.7068, 2.140122, 4.0169], [3.7068, 3.56687, 6.02535], [3.7068, 2.140122, 8.0338], [3.7068, 3.56687, 10.04225], [2.4712, 4.280244, -0.0], [2.4712, 5.706992, 2.00845], [2.4712, 4.280244, 4.0169], [2.4712, 5.706992, 6.02535], [2.4712, 4.280244, 8.0338], [2.4712, 5.706992, 10.04225], [1.2356, 6.420366, -0.0], [1.2356, 7.847114, 2.00845], [1.2356, 6.420366, 4.0169], [1.2356, 7.847114, 6.02535], [1.2356, 6.420366, 8.0338], [1.2356, 7.847114, 10.04225], [7.4136, 0.0, -0.0], [7.4136, 1.426748, 2.00845], [7.4136, 0.0, 4.0169], [7.4136, 1.426748, 6.02535], [7.4136, 0.0, 8.0338], [7.4136, 1.426748, 10.04225], [6.178, 2.140122, -0.0], [6.178, 3.56687, 2.00845], [6.178, 2.140122, 4.0169], [6.178, 3.56687, 6.02535], [6.178, 2.140122, 8.0338], [6.178, 3.56687, 10.04225], [4.9424, 4.280244, -0.0], [4.9424, 5.706992, 2.00845], [4.9424, 4.280244, 4.0169], [4.9424, 5.706992, 6.02535], [4.9424, 4.280244, 8.0338], [4.9424, 5.706992, 10.04225], [3.7068, 6.420366, -0.0], [3.7068, 7.847114, 2.00845], [3.7068, 6.420366, 4.0169], [3.7068, 7.847114, 6.02535], [3.7068, 6.420366, 8.0338], [3.7068, 7.847114, 10.04225]]}}, {"cell": "grain with one S", "site": "in place of one Co, 12 neighbours at 2.48–2.50 Å and the next at 3.50", "energy_from_the_grain_eV": 0.0, "dft_version": "0.2.0", "k_mesh": [3, 3, 3], "energy_eV": -488400.245696861, "stress_GPa": [[-0.7392, 0.0003, 0.0024], [0.0003, -0.7388, -0.0014], [0.0024, -0.0014, -0.7545]], "total_site_moment_bohr_magnetons": 179.52, "start_made_by": "relaxation in the learned potential PET-OMat", "start_angstrom": {"symbols": ["S", "Co", "Co", "Co", "Co", "Co", "Co", "Co", "Co", "Co", "Co", "Co", "Co", "Co", "Co", "Co", "Co", "Co", "Co", "Co", "Co", "Co", "Co", "Co", "Co", "Co", "Co", "Co", "Co", "Co", "Co", "Co", "Co", "Co", "Co", "Co", "Co", "Co", "Co", "Co", "Co", "Co", "Co", "Co", "Co", "Co", "Co", "Co", "Co", "Co", "Co", "Co", "Co", "Co", "Co", "Co", "Co", "Co", "Co", "Co", "Co", "Co", "Co", "Co", "Co", "Co", "Co", "Co", "Co", "Co", "Co", "Co", "Co", "Co", "Co", "Co", "Co", "Co", "Co", "Co", "Co", "Co", "Co", "Co", "Co", "Co", "Co", "Co", "Co", "Co", "Co", "Co", "Co", "Co", "Co", "Co"], "cell": [[9.8848, 0.0, 0.0], [-4.9424, 8.560488, 0.0], [0.0, 0.0, 12.0507]], "positions": [[0.048188, -0.02338, 0.051254], [-0.000318, 1.441898, 2.042091], [0.001104, 0.003804, 4.030361], [0.000235, 1.432512, 6.0295], [0.000617, 0.004085, 8.02779], [-0.001038, 1.439244, 10.015968], [-1.249322, 2.16347, 0.00262], [-1.23519, 3.573647, 2.015413], [-1.234299, 2.144876, 4.019193], [-1.235188, 3.570893, 6.029696], [-1.23452, 2.145388, 8.0403], [-1.235655, 3.574631, 10.043975], [-2.467475, 4.284578, 0.004292], [-2.468405, 5.708848, 2.015308], [-2.470041, 4.284206, 4.023436], [-2.470498, 5.711063, 6.03027], [-2.470525, 4.284587, 8.036311], [-2.469002, 5.709554, 10.044849], [-3.69598, 6.399975, 0.00349], [-3.694177, 7.844267, 2.04781], [-3.704583, 6.423357, 4.021371], [-3.704911, 7.850465, 6.029937], [-3.704863, 6.424454, 8.040298], [-3.699773, 7.847498, 10.014407], [2.498116, 0.007487, 0.00349], [2.482876, 1.437881, 2.020154], [2.473565, 0.003246, 4.021371], [2.470104, 1.430473, 6.030307], [2.472475, 0.00294, 8.040298], [2.480336, 1.436944, 10.04069], [1.247914, 2.162732, 0.002942], [1.236456, 3.573715, 2.015033], [1.235621, 2.145241, 4.019685], [1.23595, 3.571101, 6.029618], [1.234955, 2.14563, 8.040213], [1.23601, 3.57448, 10.044368], [0.000697, 4.285459, 0.00453], [0.000393, 5.711206, 2.013304], [0.000697, 4.285216, 4.021663], [0.000349, 5.711232, 6.029634], [0.000337, 4.285917, 8.037518], [-0.000144, 5.711516, 10.046431], [-1.234363, 6.424093, 0.004767], [-1.231964, 7.850427, 2.015308], [-1.234106, 6.423945, 4.021806], [-1.234928, 7.851133, 6.03027], [-1.234088, 6.423934, 8.038109], [-1.232874, 7.850592, 10.044849], [4.944355, 0.001269, 0.004292], [4.9429, 1.43063, 2.015773], [4.943394, 0.003677, 4.023436], [4.942741, 1.430883, 6.02984], [4.942822, 0.003906, 8.036311], [4.942305, 1.430964, 10.043256], [3.71084, 2.146615, 0.003933], [3.707174, 3.571096, 2.015553], [3.707741, 2.144317, 4.025149], [3.706993, 3.5712, 6.030022], [3.70715, 2.144369, 8.034966], [3.706676, 3.571383, 10.043438], [2.469254, 4.285809, 0.004285], [2.469546, 5.70949, 2.015033], [2.471673, 4.284412, 4.023096], [2.471557, 5.711235, 6.029618], [2.471239, 4.284663, 8.036084], [2.468661, 5.709493, 10.044368], [1.235279, 6.423817, 0.00453], [1.233782, 7.850033, 2.015413], [1.235489, 6.423939, 4.021663], [1.236168, 7.851408, 6.029696], [1.234702, 6.4239, 8.037518], [1.232698, 7.849943, 10.043975], [7.390365, 0.006872, 0.00262], [7.403723, 1.436892, 2.017084], [7.41398, 0.003158, 4.019193], [7.415268, 1.430226, 6.029777], [7.413426, 0.003094, 8.0403], [7.404117, 1.436665, 10.042176], [6.173076, 2.147406, 0.004174], [6.178734, 3.571158, 2.015773], [6.178771, 2.144118, 4.024719], [6.178436, 3.571169, 6.02984], [6.178283, 2.1444, 8.034738], [6.178147, 3.571506, 10.043256], [4.942643, 4.280161, 0.003933], [4.942443, 5.697976, 2.020154], [4.943084, 4.283994, 4.025149], [4.942472, 5.712741, 6.030307], [4.942744, 4.28448, 8.034966], [4.941984, 5.700644, 10.04069], [3.697223, 6.405059, 0.002942], [3.697367, 7.846476, 2.042091], [3.706224, 6.42445, 4.019685], [3.705772, 7.85069, 6.0295], [3.705554, 6.424832, 8.040213], [3.699306, 7.848428, 10.015968]]}, "relaxed_by_dft_angstrom": {"symbols": ["S", "Co", "Co", "Co", "Co", "Co", "Co", "Co", "Co", "Co", "Co", "Co", "Co", "Co", "Co", "Co", "Co", "Co", "Co", "Co", "Co", "Co", "Co", "Co", "Co", "Co", "Co", "Co", "Co", "Co", "Co", "Co", "Co", "Co", "Co", "Co", "Co", "Co", "Co", "Co", "Co", "Co", "Co", "Co", "Co", "Co", "Co", "Co", "Co", "Co", "Co", "Co", "Co", "Co", "Co", "Co", "Co", "Co", "Co", "Co", "Co", "Co", "Co", "Co", "Co", "Co", "Co", "Co", "Co", "Co", "Co", "Co", "Co", "Co", "Co", "Co", "Co", "Co", "Co", "Co", "Co", "Co", "Co", "Co", "Co", "Co", "Co", "Co", "Co", "Co", "Co", "Co", "Co", "Co", "Co", "Co"], "cell": [[9.8848, 0.0, 0.0], [-4.9424, 8.560488, 0.0], [0.0, 0.0, 12.0507]], "positions": [[-0.004504, 0.007042, -0.002102], [0.001004, 1.437013, 2.046072], [0.000948, 0.003894, 4.064477], [0.000979, 1.438213, 6.030755], [0.001167, 0.003768, 7.995871], [0.001369, 1.436652, 10.016236], [-1.245611, 2.16273, 0.005045], [-1.234897, 3.574453, 2.009668], [-1.234061, 2.145016, 4.007945], [-1.236491, 3.569602, 6.030628], [-1.233853, 2.144719, 8.052849], [-1.234696, 3.574247, 10.051342], [-2.473876, 4.282415, 0.004728], [-2.46727, 5.70905, 2.009458], [-2.467761, 4.285573, 4.018722], [-2.472186, 5.709814, 6.030378], [-2.467672, 4.285391, 8.041504], [-2.466987, 5.708731, 10.051088], [-3.695162, 6.406144, 0.004485], [-3.701269, 7.848362, 2.044281], [-3.704778, 6.424546, 4.007116], [-3.699262, 7.847203, 6.03033], [-3.704552, 6.424171, 8.052359], [-3.699588, 7.847392, 10.014726], [2.493181, 0.003694, 0.004485], [2.488089, 1.439879, 2.023971], [2.472437, 0.002821, 4.007116], [2.468607, 1.428519, 6.030497], [2.472875, 0.002813, 8.052359], [2.488674, 1.439937, 10.036515], [1.24688, 2.161276, 0.005044], [1.236859, 3.57441, 2.009455], [1.235907, 2.144907, 4.007588], [1.238582, 3.569505, 6.030565], [1.235953, 2.144763, 8.052828], [1.236966, 3.574221, 10.051568], [0.00108, 4.292436, 0.004823], [0.00104, 5.710833, 2.024438], [0.001026, 4.285145, 4.027729], [0.001061, 5.710821, 6.03034], [0.001152, 4.285039, 8.032657], [0.001186, 5.710749, 10.036468], [-1.227069, 6.419882, 0.004695], [-1.231571, 7.849344, 2.009458], [-1.23367, 6.423693, 4.027521], [-1.234691, 7.853219, 6.030378], [-1.233526, 6.42361, 8.032353], [-1.231153, 7.849258, 10.051088], [4.943028, 0.007894, 0.004728], [4.943288, 1.430806, 2.016925], [4.943351, 0.001019, 4.018722], [4.943385, 1.428358, 6.030387], [4.943553, 0.001033, 8.041504], [4.943444, 1.430721, 10.04407], [3.711053, 2.146205, 0.004755], [3.707947, 3.570649, 2.017096], [3.708054, 2.144169, 4.030656], [3.705867, 3.57185, 6.030487], [3.70822, 2.144123, 8.029486], [3.708043, 3.570594, 10.043896], [2.475697, 4.282089, 0.004738], [2.469146, 5.708793, 2.009455], [2.46971, 4.285546, 4.018733], [2.474255, 5.709754, 6.030565], [2.46985, 4.285465, 8.041621], [2.469363, 5.708796, 10.051568], [1.229428, 6.419997, 0.004823], [1.233231, 7.849376, 2.009668], [1.235715, 6.423689, 4.027729], [1.236634, 7.853181, 6.030628], [1.23587, 6.423633, 8.032657], [1.233509, 7.849305, 10.051342], [7.392862, 0.004027, 0.005045], [7.39825, 1.440052, 2.0243], [7.413978, 0.002883, 4.007945], [7.418172, 1.42855, 6.030698], [7.414339, 0.002851, 8.052849], [7.398152, 1.440108, 10.036912], [6.17491, 2.146347, 0.004858], [6.178776, 3.570734, 2.016925], [6.178627, 2.144201, 4.030689], [6.180944, 3.571874, 6.030387], [6.1787, 2.144159, 8.029567], [6.178928, 3.570641, 10.04407], [4.943105, 4.280181, 0.004755], [4.943319, 5.692462, 2.023971], [4.943368, 4.283796, 4.030656], [4.943416, 5.715014, 6.030497], [4.943491, 4.283676, 8.029486], [4.943561, 5.691927, 10.036515], [3.697966, 6.406682, 0.005044], [3.702259, 7.847774, 2.046072], [3.706656, 6.424369, 4.007588], [3.701207, 7.847196, 6.030755], [3.706803, 6.424401, 8.052828], [3.702753, 7.847638, 10.016236]]}}, {"cell": "clean (11-22) twin boundary", "dft_version": "0.2.0", "k_mesh": [5, 5, 2], "energy_eV": -410519.5424346271, "stress_GPa": [[1.3604, -0.0, -0.0], [-0.0, 0.4799, -0.1752], [-0.0, -0.1752, 0.0908]], "total_site_moment_bohr_magnetons": 152.52, "start_made_by": "relaxation in the learned potential PET-OMat", "start_angstrom": {"symbols": ["Co", "Co", "Co", "Co", "Co", "Co", "Co", "Co", "Co", "Co", "Co", "Co", "Co", "Co", "Co", "Co", "Co", "Co", "Co", "Co", "Co", "Co", "Co", "Co", "Co", "Co", "Co", "Co", "Co", "Co", "Co", "Co", "Co", "Co", "Co", "Co", "Co", "Co", "Co", "Co", "Co", "Co", "Co", "Co", "Co", "Co", "Co", "Co", "Co", "Co", "Co", "Co", "Co", "Co", "Co", "Co", "Co", "Co", "Co", "Co", "Co", "Co", "Co", "Co", "Co", "Co", "Co", "Co", "Co", "Co", "Co", "Co", "Co", "Co", "Co", "Co", "Co", "Co", "Co", "Co"], "cell": [[4.280244, 4.716176, -0.0], [-4.280244, 4.716176, -0.0], [0.0, 0.786029, 21.322806]], "positions": [[0.723944, 2.575243, 16.57412], [1.429356, 4.933331, 16.57412], [-1.423323, 6.639956, 17.659697], [-0.703622, 8.998044, 17.659697], [-3.556902, 5.983425, 18.693677], [1.429957, 3.625337, 18.693677], [2.86173, 5.321001, 19.757704], [-0.70843, 7.679089, 19.757704], [0.722395, 4.665199, 20.803039], [-2.849339, 7.023287, 20.803039], [2.862517, 3.218918, 0.538792], [-0.709217, 5.577006, 0.538792], [0.721608, 2.563116, 1.584127], [-2.848552, 4.921204, 1.584127], [-1.41678, 6.616868, 2.648154], [3.570079, 4.25878, 2.648154], [0.716799, 1.244161, 3.682134], [1.4365, 3.602249, 3.682134], [-1.416178, 5.308874, 4.767712], [-0.710766, 7.666962, 4.767712], [3.580911, 5.60091, 15.579038], [-1.427612, 7.958998, 15.579038], [0.703545, 3.863299, 14.423604], [-2.830489, 6.221387, 14.423604], [-1.425213, 7.945922, 13.262714], [-0.701731, 5.587834, 13.262714], [0.724181, 2.568097, 12.275909], [1.429119, 4.926185, 12.275909], [-1.421159, 6.626844, 11.177672], [-0.705785, 8.984932, 11.177672], [0.718963, 1.257273, 10.164159], [1.434337, 3.615361, 10.164159], [-1.415941, 5.31602, 9.065922], [-0.711003, 7.674108, 9.065922], [0.714909, 4.65437, 8.079118], [1.438391, 2.296283, 8.079118], [2.843667, 4.020818, 6.918227], [-0.690367, 6.378906, 6.918227], [1.440789, 2.283207, 5.762793], [-3.567734, 4.641295, 5.762793], [0.723944, 7.291419, 16.57412], [-2.850888, 4.933331, 16.57412], [2.856921, 6.639956, 17.659697], [-0.703622, 4.281868, 17.659697], [0.723342, 5.983425, 18.693677], [1.429957, 8.341513, 18.693677], [-1.418514, 5.321001, 19.757704], [-0.70843, 2.962913, 19.757704], [0.722395, 9.381375, 20.803039], [1.430905, 7.023287, 20.803039], [-1.417727, 3.218918, 0.538792], [-0.709217, 0.86083, 0.538792], [0.721608, 7.279292, 1.584127], [1.431692, 4.921204, 1.584127], [-1.41678, 1.900692, 2.648154], [-0.710165, 4.25878, 2.648154], [0.716799, 5.960337, 3.682134], [-2.843743, 3.602249, 3.682134], [2.864065, 5.308874, 4.767712], [-0.710766, 2.950786, 4.767712], [-0.699333, 5.60091, 15.579038], [-1.427612, 3.242822, 15.579038], [0.703545, 8.579475, 14.423604], [1.449755, 6.221387, 14.423604], [-1.425213, 3.229747, 13.262714], [3.578513, 5.587834, 13.262714], [0.724181, 7.284273, 12.275909], [-2.851125, 4.926185, 12.275909], [2.859085, 6.626844, 11.177672], [-0.705785, 4.268756, 11.177672], [0.718963, 5.973449, 10.164159], [-2.845907, 3.615361, 10.164159], [2.864303, 5.31602, 9.065922], [-0.711003, 2.957932, 9.065922], [-3.565335, 4.65437, 8.079118], [1.438391, 7.012458, 8.079118], [-1.436577, 4.020818, 6.918227], [-0.690367, 1.66273, 6.918227], [1.440789, 6.999383, 5.762793], [0.71251, 4.641295, 5.762793]]}, "relaxed_by_dft_angstrom": {"symbols": ["Co", "Co", "Co", "Co", "Co", "Co", "Co", "Co", "Co", "Co", "Co", "Co", "Co", "Co", "Co", "Co", "Co", "Co", "Co", "Co", "Co", "Co", "Co", "Co", "Co", "Co", "Co", "Co", "Co", "Co", "Co", "Co", "Co", "Co", "Co", "Co", "Co", "Co", "Co", "Co", "Co", "Co", "Co", "Co", "Co", "Co", "Co", "Co", "Co", "Co", "Co", "Co", "Co", "Co", "Co", "Co", "Co", "Co", "Co", "Co", "Co", "Co", "Co", "Co", "Co", "Co", "Co", "Co", "Co", "Co", "Co", "Co", "Co", "Co", "Co", "Co", "Co", "Co", "Co", "Co"], "cell": [[4.280244, 4.716176, 0.0], [-4.280244, 4.716176, 0.0], [0.0, 0.786029, 21.322806]], "positions": [[0.732962, 2.529974, 16.562484], [1.420337, 4.888062, 16.562484], [-1.426936, 6.599823, 17.658093], [-0.700009, 8.957911, 17.658093], [-3.56011, 5.962594, 18.68955], [1.433165, 3.604506, 18.68955], [2.861705, 5.31477, 19.758347], [-0.708406, 7.672858, 19.758347], [0.724321, 4.660887, 20.80102], [-2.851266, 7.018975, 20.80102], [2.864443, 3.22323, 0.540811], [-0.711144, 5.581318, 0.540811], [0.721583, 2.569347, 1.583484], [-2.848528, 4.927435, 1.583484], [-1.419988, 6.637699, 2.652281], [3.573287, 4.279611, 2.652281], [0.713186, 1.284294, 3.683738], [1.440113, 3.642382, 3.683738], [-1.40716, 5.354143, 4.779347], [-0.719785, 7.712231, 4.779347], [3.563577, 5.572901, 15.574572], [-1.410278, 7.930989, 15.574572], [0.697778, 3.814383, 14.421093], [-2.824722, 6.172471, 14.421093], [-1.410593, 7.943969, 13.262418], [-0.716351, 5.585881, 13.262418], [0.733114, 2.537089, 12.284213], [1.420186, 4.895177, 12.284213], [-1.429402, 6.611504, 11.176826], [-0.697543, 8.969592, 11.176826], [0.71072, 1.272613, 10.165005], [1.442579, 3.630701, 10.165005], [-1.407008, 5.347028, 9.057618], [-0.719936, 7.705116, 9.057618], [0.729529, 4.656324, 8.079413], [1.423771, 2.298236, 8.079413], [2.8379, 4.069734, 6.920738], [-0.6846, 6.427822, 6.920738], [1.423455, 2.311216, 5.76726], [-3.5504, 4.669304, 5.76726], [0.732962, 7.24615, 16.562484], [-2.859907, 4.888062, 16.562484], [2.853308, 6.599823, 17.658093], [-0.700009, 4.241735, 17.658093], [0.720134, 5.962594, 18.68955], [1.433165, 8.320682, 18.68955], [-1.418539, 5.31477, 19.758347], [-0.708406, 2.956682, 19.758347], [0.724321, 9.377063, 20.80102], [1.428978, 7.018975, 20.80102], [-1.415801, 3.22323, 0.540811], [-0.711144, 0.865142, 0.540811], [0.721583, 7.285523, 1.583484], [1.431716, 4.927435, 1.583484], [-1.419988, 1.921523, 2.652281], [-0.706957, 4.279611, 2.652281], [0.713186, 6.00047, 3.683738], [-2.840131, 3.642382, 3.683738], [2.873084, 5.354143, 4.779347], [-0.719785, 2.996055, 4.779347], [-0.716667, 5.572901, 15.574572], [-1.410278, 3.214813, 15.574572], [0.697778, 8.530559, 14.421093], [1.455522, 6.172471, 14.421093], [-1.410593, 3.227793, 13.262418], [3.563893, 5.585881, 13.262418], [0.733114, 7.253265, 12.284213], [-2.860058, 4.895177, 12.284213], [2.850842, 6.611504, 11.176826], [-0.697543, 4.253416, 11.176826], [0.71072, 5.988789, 10.165005], [-2.837665, 3.630701, 10.165005], [2.873236, 5.347028, 9.057618], [-0.719936, 2.98894, 9.057618], [-3.550715, 4.656324, 8.079413], [1.423771, 7.014412, 8.079413], [-1.442344, 4.069734, 6.920738], [-0.6846, 1.711646, 6.920738], [1.423455, 7.027392, 5.76726], [0.729844, 4.669304, 5.76726]]}}, {"cell": "(11-22) twin boundary with one S", "site": "in place of one Co, 0.2 Å from site 1, with like sites only 2.31 Å apart, 11 neighbours at 2.32–2.76 Å and the next at 3.30", "energy_from_the_grain_eV": -0.486, "dft_version": "0.2.0", "k_mesh": [5, 5, 2], "energy_eV": -406293.7395241806, "stress_GPa": [[0.4956, -0.0052, -0.1549], [-0.0052, 0.0448, -0.1898], [-0.1549, -0.1898, -0.2908]], "total_site_moment_bohr_magnetons": 150.73, "start_made_by": "relaxation in the learned potential PET-OMat", "start_angstrom": {"symbols": ["Co", "Co", "Co", "Co", "Co", "Co", "Co", "Co", "Co", "Co", "Co", "Co", "Co", "Co", "Co", "Co", "Co", "Co", "Co", "Co", "Co", "Co", "Co", "Co", "Co", "Co", "Co", "Co", "Co", "Co", "Co", "Co", "Co", "Co", "Co", "Co", "Co", "Co", "Co", "Co", "Co", "Co", "Co", "Co", "Co", "Co", "Co", "Co", "Co", "Co", "Co", "Co", "Co", "Co", "Co", "Co", "Co", "Co", "Co", "Co", "Co", "Co", "Co", "Co", "Co", "Co", "Co", "Co", "Co", "Co", "Co", "Co", "Co", "Co", "Co", "S", "Co", "Co", "Co", "Co"], "cell": [[4.280244, 4.716176, 0.0], [-4.280244, 4.716176, 0.0], [0.0, 0.786029, 21.322806]], "positions": [[0.740137, 2.525723, 16.565159], [1.42665, 4.883699, 16.56626], [-1.421862, 6.59168, 17.662647], [-0.696559, 8.949536, 17.663309], [-3.557449, 5.953483, 18.693745], [1.434607, 3.595486, 18.695096], [2.862061, 5.30494, 19.76293], [-0.709214, 7.66275, 19.764612], [0.723068, 4.650799, 20.807809], [-2.853645, 7.005653, 20.806695], [2.859037, 3.21349, 0.547805], [-0.717656, 5.569167, 0.546926], [0.715421, 2.553128, 1.583026], [-2.85386, 4.906022, 1.594484], [-1.425212, 6.621116, 2.656354], [3.562611, 4.265679, 2.662543], [0.69447, 1.267485, 3.674592], [1.426237, 3.620681, 3.678612], [-1.422164, 5.334921, 4.762051], [-0.728631, 7.705261, 4.778445], [3.569778, 5.564578, 15.577599], [-1.399784, 7.92322, 15.578125], [0.709045, 3.826363, 14.422385], [-2.815569, 6.184965, 14.424918], [-1.398415, 7.974314, 13.265223], [-0.702731, 5.617843, 13.264809], [0.753081, 2.563318, 12.28159], [1.436141, 4.922936, 12.282457], [-1.412636, 6.643529, 11.177667], [-0.679401, 8.999001, 11.17417], [0.726158, 1.30781, 10.163546], [1.471332, 3.658903, 10.149595], [-1.399913, 5.393444, 9.062524], [-0.706373, 7.73791, 9.038259], [0.742058, 4.708532, 8.058289], [1.415601, 2.351079, 8.081678], [2.841135, 4.053959, 6.903286], [-0.795098, 6.384837, 6.87675], [1.40785, 2.295556, 5.748296], [-3.56427, 4.668508, 5.733759], [0.739454, 7.241702, 16.565417], [-2.853475, 4.883264, 16.566182], [2.858587, 6.591656, 17.66264], [-0.696529, 4.233613, 17.663091], [0.722568, 5.954303, 18.694366], [1.434953, 8.311228, 18.694994], [-1.417975, 5.30414, 19.762845], [-0.708503, 2.946119, 19.764352], [0.722534, 9.364408, 20.807775], [1.426192, 7.007022, 20.809484], [-1.420083, 3.210223, 0.545524], [-0.715481, 0.84952, 0.546585], [0.713526, 7.271389, 1.595531], [1.419527, 4.918423, 1.598171], [-1.431202, 1.905345, 2.649199], [-0.713669, 4.266736, 2.659054], [0.712252, 6.000749, 3.734103], [-2.851974, 3.601189, 3.716143], [2.836077, 5.353906, 4.79418], [-0.761081, 2.963836, 4.778582], [-0.711371, 5.564524, 15.57724], [-1.400294, 3.205931, 15.578955], [0.711417, 8.542513, 14.422682], [1.466084, 6.182555, 14.42308], [-1.397434, 3.257399, 13.265008], [3.582754, 5.614387, 13.264303], [0.746946, 7.278234, 12.288856], [-2.844338, 4.916877, 12.272747], [2.875112, 6.639273, 11.194215], [-0.674862, 4.28867, 11.181213], [0.724515, 6.002167, 10.17918], [-2.82005, 3.682421, 10.186962], [2.906699, 5.352713, 9.053191], [-0.683181, 3.04061, 9.061027], [-3.516258, 4.709005, 8.041344], [1.578144, 7.044047, 8.236744], [-1.428083, 4.070022, 6.90845], [-0.62391, 1.692447, 6.883222], [1.359589, 7.002213, 5.951501], [0.699824, 4.606204, 5.748858]]}, "relaxed_by_dft_angstrom": {"symbols": ["Co", "Co", "Co", "Co", "Co", "Co", "Co", "Co", "Co", "Co", "Co", "Co", "Co", "Co", "Co", "Co", "Co", "Co", "Co", "Co", "Co", "Co", "Co", "Co", "Co", "Co", "Co", "Co", "Co", "Co", "Co", "Co", "Co", "Co", "Co", "Co", "Co", "Co", "Co", "Co", "Co", "Co", "Co", "Co", "Co", "Co", "Co", "Co", "Co", "Co", "Co", "Co", "Co", "Co", "Co", "Co", "Co", "Co", "Co", "Co", "Co", "Co", "Co", "Co", "Co", "Co", "Co", "Co", "Co", "Co", "Co", "Co", "Co", "Co", "Co", "S", "Co", "Co", "Co", "Co"], "cell": [[4.280244, 4.716176, 0.0], [-4.280244, 4.716176, 0.0], [0.0, 0.786029, 21.322806]], "positions": [[0.741917, 2.512563, 16.566388], [1.42789, 4.870666, 16.570583], [-1.421082, 6.581295, 17.663528], [-0.692834, 8.938126, 17.665236], [-3.558107, 5.949836, 18.69442], [1.438201, 3.5898, 18.69644], [2.86223, 5.299717, 19.76066], [-0.706086, 7.659632, 19.766178], [0.725068, 4.649127, 20.803248], [-2.849706, 7.000689, 20.80358], [2.859581, 3.217965, 0.545126], [-0.714396, 5.56881, 0.537971], [0.716237, 2.556698, 1.569025], [-2.852551, 4.913808, 1.590192], [-1.421621, 6.615244, 2.64214], [3.566591, 4.269847, 2.653607], [0.700946, 1.278354, 3.667965], [1.424847, 3.614822, 3.660976], [-1.419636, 5.348638, 4.769184], [-0.732013, 7.707982, 4.757531], [3.569004, 5.545419, 15.586086], [-1.396988, 7.906693, 15.58717], [0.711728, 3.821531, 14.435027], [-2.814549, 6.178252, 14.431363], [-1.399107, 7.996295, 13.27601], [-0.702596, 5.649653, 13.272268], [0.754752, 2.57109, 12.297931], [1.429539, 4.938904, 12.286806], [-1.41389, 6.657486, 11.19515], [-0.682578, 9.012298, 11.183715], [0.736028, 1.298973, 10.174616], [1.458988, 3.658537, 10.159233], [-1.403145, 5.381794, 9.088702], [-0.71313, 7.735291, 9.046142], [0.750175, 4.720811, 8.055702], [1.41407, 2.367715, 8.081001], [2.855854, 4.050119, 6.896103], [-0.78364, 6.38312, 6.895827], [1.410936, 2.305937, 5.754698], [-3.579216, 4.673444, 5.708776], [0.741227, 7.228585, 16.566097], [-2.851498, 4.871052, 16.569182], [2.858965, 6.581877, 17.663765], [-0.693354, 4.221861, 17.664394], [0.721661, 5.951182, 18.695916], [1.438734, 8.305591, 18.695333], [-1.417987, 5.29805, 19.761043], [-0.705138, 2.942002, 19.765616], [0.723796, 9.362678, 20.802026], [1.429878, 7.005353, 20.807128], [-1.42005, 3.216988, 0.542772], [-0.712484, 0.848609, 0.538996], [0.714769, 7.275797, 1.587327], [1.419469, 4.926603, 1.593316], [-1.426665, 1.901437, 2.631621], [-0.713006, 4.268874, 2.658064], [0.71808, 6.01671, 3.723635], [-2.848693, 3.610011, 3.709656], [2.831097, 5.346692, 4.771635], [-0.768291, 2.956731, 4.77037], [-0.70999, 5.545237, 15.583947], [-1.396559, 3.189635, 15.585064], [0.711431, 8.535844, 14.435004], [1.469658, 6.17683, 14.431487], [-1.395784, 3.287221, 13.275837], [3.582127, 5.63534, 13.270055], [0.756172, 7.292948, 12.297022], [-2.844992, 4.932951, 12.28138], [2.88075, 6.642316, 11.204631], [-0.684071, 4.298693, 11.184374], [0.720561, 5.985941, 10.20865], [-2.823889, 3.677811, 10.172813], [2.903497, 5.324081, 9.090372], [-0.67712, 3.040954, 9.059589], [-3.534962, 4.722798, 8.043317], [1.548515, 7.061003, 8.212535], [-1.4348, 4.069772, 6.907287], [-0.637634, 1.685967, 6.881102], [1.346643, 7.001928, 5.899837], [0.705262, 4.591353, 5.726523]]}}, {"cell": "(11-22) twin boundary with one S", "site": "in place of one Co, 0.2 Å from site 3, with like sites only 2.48 Å apart, 12 neighbours at 2.32–2.90 Å and the next at 3.33", "energy_from_the_grain_eV": -0.283, "dft_version": "0.2.0", "k_mesh": [5, 5, 2], "energy_eV": -406293.51227853395, "stress_GPa": [[0.6772, -0.0074, -0.1858], [-0.0074, -0.7141, -0.5635], [-0.1858, -0.5635, -1.5811]], "total_site_moment_bohr_magnetons": 151.5, "start_made_by": "relaxation in the learned potential PET-OMat", "start_angstrom": {"symbols": ["Co", "Co", "Co", "Co", "Co", "Co", "Co", "Co", "Co", "Co", "Co", "Co", "Co", "Co", "Co", "Co", "Co", "Co", "Co", "Co", "Co", "Co", "Co", "Co", "Co", "Co", "Co", "Co", "Co", "Co", "Co", "Co", "Co", "Co", "Co", "Co", "Co", "Co", "Co", "Co", "Co", "Co", "Co", "Co", "Co", "Co", "Co", "Co", "Co", "Co", "Co", "Co", "Co", "Co", "Co", "Co", "Co", "Co", "Co", "Co", "Co", "Co", "Co", "S", "Co", "Co", "Co", "Co", "Co", "Co", "Co", "Co", "Co", "Co", "Co", "Co", "Co", "Co", "Co", "Co"], "cell": [[4.280244, 4.716176, 0.0], [-4.280244, 4.716176, 0.0], [0.0, 0.786029, 21.322806]], "positions": [[0.754264, 2.643292, 16.578267], [1.423824, 4.991602, 16.590156], [-1.40325, 6.726053, 17.667546], [-0.687604, 9.095855, 17.665443], [-3.537463, 6.081781, 18.70332], [1.449807, 3.72501, 18.691444], [2.881673, 5.426147, 19.770078], [-0.692218, 7.786324, 19.765937], [0.742951, 4.761371, 20.809695], [-2.836296, 7.120972, 20.811266], [2.878542, 3.315754, 0.547517], [-0.697941, 5.675407, 0.549582], [0.732457, 2.653385, 1.587541], [-2.83936, 5.012058, 1.589443], [-1.412476, 6.712152, 2.655724], [3.578777, 4.353142, 2.656173], [0.720354, 1.352668, 3.68168], [1.439471, 3.710791, 3.682415], [-1.405311, 5.400631, 4.77798], [-0.721094, 7.759095, 4.779479], [3.602398, 5.688575, 15.571172], [-1.425503, 8.055282, 15.582341], [0.733998, 3.784757, 14.365367], [-2.852746, 6.145235, 14.409385], [-1.395414, 7.739999, 13.26342], [-0.806413, 5.347435, 13.245883], [0.718489, 2.362765, 12.265679], [1.401085, 4.696584, 12.215198], [-1.447469, 6.420138, 11.163684], [-0.711075, 8.76197, 11.158291], [0.691249, 1.090184, 10.151273], [1.424971, 3.449097, 10.145417], [-1.424608, 5.177575, 9.053907], [-0.743117, 7.538742, 9.048001], [0.705982, 4.468443, 8.065606], [1.41751, 2.107552, 8.063956], [2.831429, 4.015305, 6.911087], [-0.695836, 6.371518, 6.912454], [1.403399, 2.373359, 5.764935], [-3.535054, 4.733508, 5.771286], [0.744198, 7.420098, 16.661025], [-2.829121, 5.029869, 16.571304], [2.883638, 6.73846, 17.677222], [-0.673709, 4.386213, 17.675617], [0.746878, 6.083526, 18.714672], [1.455798, 8.452267, 18.720826], [-1.397003, 5.431836, 19.774479], [-0.690391, 3.069073, 19.768823], [0.739232, 9.481257, 20.815329], [1.443323, 7.122326, 20.813914], [-1.401445, 3.318024, 0.547639], [-0.700133, 0.959205, 0.549592], [0.733315, 7.370372, 1.589293], [1.440368, 5.009987, 1.589048], [-1.412832, 1.99572, 2.655665], [-0.701726, 4.352696, 2.656766], [0.720689, 6.069017, 3.680919], [-2.841202, 3.711572, 3.684362], [2.87547, 5.400004, 4.778437], [-0.721838, 3.042059, 4.779192], [-0.683433, 5.750121, 15.527567], [-1.331449, 3.441573, 15.599542], [0.685836, 8.509296, 14.440333], [1.615615, 6.427273, 14.795783], [-1.400076, 2.997588, 13.262721], [3.545004, 5.35533, 13.234104], [0.710606, 7.050336, 12.283539], [-2.893293, 4.717343, 12.284607], [2.836613, 6.412842, 11.164833], [-0.728467, 4.049931, 11.17149], [0.681241, 5.810151, 10.138976], [-2.857003, 3.43882, 10.164783], [2.85835, 5.183746, 9.053352], [-0.739638, 2.825383, 9.054357], [-3.574801, 4.464609, 8.073448], [1.42069, 6.830718, 8.066981], [-1.448368, 4.015321, 6.910443], [-0.69702, 1.655987, 6.913366], [1.402871, 7.088342, 5.765663], [0.743986, 4.732359, 5.765946]]}, "relaxed_by_dft_angstrom": {"symbols": ["Co", "Co", "Co", "Co", "Co", "Co", "Co", "Co", "Co", "Co", "Co", "Co", "Co", "Co", "Co", "Co", "Co", "Co", "Co", "Co", "Co", "Co", "Co", "Co", "Co", "Co", "Co", "Co", "Co", "Co", "Co", "Co", "Co", "Co", "Co", "Co", "Co", "Co", "Co", "Co", "Co", "Co", "Co", "Co", "Co", "Co", "Co", "Co", "Co", "Co", "Co", "Co", "Co", "Co", "Co", "Co", "Co", "Co", "Co", "Co", "Co", "Co", "Co", "S", "Co", "Co", "Co", "Co", "Co", "Co", "Co", "Co", "Co", "Co", "Co", "Co", "Co", "Co", "Co", "Co"], "cell": [[4.280244, 4.716176, 0.0], [-4.280244, 4.716176, 0.0], [0.0, 0.786029, 21.322806]], "positions": [[0.756394, 2.707102, 16.617608], [1.397795, 5.050007, 16.570456], [-1.396175, 6.782433, 17.6795], [-0.723226, 9.150492, 17.648567], [-3.547333, 6.147106, 18.72564], [1.439848, 3.773511, 18.690281], [2.874771, 5.492674, 19.780926], [-0.703661, 7.832478, 19.755802], [0.728959, 4.835056, 20.811492], [-2.84035, 7.185089, 20.809129], [2.868489, 3.396666, 0.546014], [-0.698832, 5.745863, 0.543834], [0.724427, 2.756509, 1.595467], [-2.838804, 5.101375, 1.58851], [-1.410735, 6.815802, 2.645888], [3.574209, 4.444951, 2.638334], [0.737321, 1.448279, 3.686657], [1.424346, 3.797524, 3.680851], [-1.3788, 5.485598, 4.753584], [-0.739869, 7.836995, 4.750553], [3.580075, 5.812099, 15.528242], [-1.401898, 8.142056, 15.571145], [0.736277, 3.663427, 14.380241], [-2.844748, 6.089491, 14.409091], [-1.391441, 7.597078, 13.273815], [-0.774009, 5.192046, 13.269774], [0.732324, 2.264099, 12.254142], [1.403317, 4.594081, 12.234592], [-1.405595, 6.314985, 11.177316], [-0.719473, 8.635498, 11.172303], [0.744741, 0.94843, 10.160734], [1.393555, 3.300605, 10.156953], [-1.37503, 5.016135, 9.084045], [-0.761848, 7.3717, 9.07775], [0.780753, 4.24982, 8.028575], [1.372477, 1.889962, 8.03705], [2.920278, 3.981284, 6.901575], [-0.756249, 6.340533, 6.901223], [1.355596, 2.540798, 5.786517], [-3.473814, 4.901744, 5.792092], [0.747153, 7.482193, 16.666134], [-2.866735, 5.094061, 16.601807], [2.881342, 6.789584, 17.67297], [-0.709386, 4.424499, 17.697265], [0.746988, 6.138365, 18.713887], [1.433238, 8.494902, 18.716124], [-1.405884, 5.502752, 19.781484], [-0.703943, 3.113378, 19.768736], [0.728802, 9.558711, 20.824245], [1.434728, 7.180796, 20.808543], [-1.41215, 3.400966, 0.545865], [-0.702015, 1.02834, 0.541195], [0.727417, 7.473709, 1.59735], [1.439968, 5.095314, 1.583229], [-1.410659, 2.099196, 2.646527], [-0.705976, 4.443797, 2.641311], [0.739045, 6.163066, 3.682318], [-2.855846, 3.800203, 3.683119], [2.902352, 5.483228, 4.755852], [-0.742134, 3.121071, 4.754559], [-0.714919, 5.821312, 15.542855], [-1.340897, 3.543537, 15.601755], [0.734418, 8.504332, 14.462592], [1.468839, 6.280073, 14.59886], [-1.385883, 2.859992, 13.306559], [3.545071, 5.205477, 13.23804], [0.741197, 6.97715, 12.29806], [-2.889491, 4.627673, 12.281339], [2.872398, 6.303743, 11.16796], [-0.741852, 3.921475, 11.204536], [0.7383, 5.662026, 10.163482], [-2.885814, 3.285974, 10.185027], [2.904138, 5.021331, 9.076688], [-0.757005, 2.667556, 9.081299], [-3.500597, 4.244987, 8.040852], [1.375447, 6.612735, 8.040404], [-1.367993, 3.990019, 6.901399], [-0.760737, 1.625171, 6.902357], [1.353068, 7.257492, 5.787987], [0.805101, 4.900601, 5.784147]]}}, {"cell": "(11-22) twin boundary with one S", "site": "interstitial, 9 neighbours at 2.12–2.78 Å and the next at 3.35", "energy_from_the_grain_eV": -0.222, "dft_version": "0.2.0", "k_mesh": [5, 5, 2], "energy_eV": -411424.88569880277, "stress_GPa": [[-2.4609, 0.1812, -0.0489], [0.1812, -3.2903, 0.0332], [-0.0489, 0.0332, -3.4222]], "total_site_moment_bohr_magnetons": 151.57, "start_made_by": "relaxation in the learned potential PET-OMat", "start_angstrom": {"symbols": ["Co", "Co", "Co", "Co", "Co", "Co", "Co", "Co", "Co", "Co", "Co", "Co", "Co", "Co", "Co", "Co", "Co", "Co", "Co", "Co", "Co", "Co", "Co", "Co", "Co", "Co", "Co", "Co", "Co", "Co", "Co", "Co", "Co", "Co", "Co", "Co", "Co", "Co", "Co", "Co", "Co", "Co", "Co", "Co", "Co", "Co", "Co", "Co", "Co", "Co", "Co", "Co", "Co", "Co", "Co", "Co", "Co", "Co", "Co", "Co", "Co", "Co", "Co", "Co", "Co", "Co", "Co", "Co", "Co", "Co", "Co", "Co", "Co", "Co", "Co", "Co", "Co", "Co", "Co", "Co", "S"], "cell": [[4.280244, 4.716176, 0.0], [-4.280244, 4.716176, 0.0], [0.0, 0.786029, 21.322806]], "positions": [[0.726784, 2.536213, 16.576281], [1.418261, 4.894048, 16.575676], [-1.433958, 6.605777, 17.6649], [-0.701738, 8.963812, 17.663102], [-3.566868, 5.967939, 18.68751], [1.431375, 3.61033, 18.686802], [2.85539, 5.318747, 19.748596], [-0.70974, 7.678132, 19.74851], [0.718373, 4.665781, 20.782655], [-2.852225, 7.024881, 20.782264], [2.85797, 3.227521, 0.516197], [-0.71196, 5.585733, 0.512072], [0.715464, 2.573564, 1.550125], [-2.851171, 4.931821, 1.546954], [-1.427185, 6.634941, 2.610943], [3.580078, 4.27925, 2.610416], [0.724596, 1.283744, 3.640061], [1.441029, 3.666968, 3.615549], [-1.399442, 5.328938, 4.735808], [-0.737947, 7.674218, 4.700536], [3.561189, 5.580793, 15.597602], [-1.417178, 7.937168, 15.595359], [0.69111, 3.817474, 14.450214], [-2.829571, 6.175999, 14.450317], [-1.419248, 7.941562, 13.295427], [-0.722033, 5.583784, 13.301469], [0.724165, 2.536442, 12.328486], [1.416123, 4.898929, 12.331998], [-1.438874, 6.602826, 11.226983], [-0.692759, 8.962836, 11.226648], [0.718868, 1.267244, 10.219474], [1.440859, 3.648999, 10.241196], [-1.400367, 5.31601, 9.110583], [-0.739991, 7.662228, 9.143407], [0.772949, 4.716686, 8.132169], [1.366817, 2.427342, 8.172626], [2.801699, 4.105486, 6.925518], [-0.493909, 6.616713, 6.921751], [1.366894, 2.448973, 5.682972], [-3.646156, 4.573029, 5.663388], [0.72685, 7.252428, 16.576449], [-2.861909, 4.894305, 16.575334], [2.846329, 6.605652, 17.664731], [-0.70188, 4.247456, 17.663252], [0.713206, 5.967545, 18.687327], [1.431309, 8.326619, 18.686334], [-1.425376, 5.318844, 19.748919], [-0.709494, 2.962265, 19.748452], [0.718495, 9.381122, 20.782562], [1.428977, 7.024892, 20.779757], [-1.420555, 3.227494, 0.5178], [-0.711388, 0.868797, 0.51303], [0.717469, 7.287865, 1.546546], [1.430677, 4.936389, 1.545275], [-1.417772, 1.91728, 2.609614], [-0.710912, 4.292396, 2.61592], [0.710398, 6.012891, 3.642956], [-2.838967, 3.634331, 3.625082], [2.87821, 5.345427, 4.721888], [-0.698438, 2.992643, 4.699652], [-0.71912, 5.581069, 15.598012], [-1.416975, 3.22125, 15.595169], [0.690779, 8.532645, 14.45044], [1.452195, 6.175662, 14.452154], [-1.416832, 3.225282, 13.294684], [3.55931, 5.582018, 13.299789], [0.726255, 7.250812, 12.331996], [-2.865076, 4.89441, 12.331099], [2.850407, 6.601471, 11.229299], [-0.703542, 4.260486, 11.222186], [0.705011, 5.996457, 10.213705], [-2.83809, 3.616737, 10.233069], [2.872942, 5.335084, 9.124988], [-0.701299, 2.980224, 9.144937], [-3.653172, 4.55787, 8.198726], [1.495082, 7.00999, 8.124543], [-1.14433, 3.898166, 6.923503], [-0.708206, 1.61868, 6.924898], [1.49843, 7.026934, 5.728739], [0.777435, 4.737342, 5.721545], [-2.33732, 5.545744, 6.92736]]}, "relaxed_by_dft_angstrom": {"symbols": ["Co", "Co", "Co", "Co", "Co", "Co", "Co", "Co", "Co", "Co", "Co", "Co", "Co", "Co", "Co", "Co", "Co", "Co", "Co", "Co", "Co", "Co", "Co", "Co", "Co", "Co", "Co", "Co", "Co", "Co", "Co", "Co", "Co", "Co", "Co", "Co", "Co", "Co", "Co", "Co", "Co", "Co", "Co", "Co", "Co", "Co", "Co", "Co", "Co", "Co", "Co", "Co", "Co", "Co", "Co", "Co", "Co", "Co", "Co", "Co", "Co", "Co", "Co", "Co", "Co", "Co", "Co", "Co", "Co", "Co", "Co", "Co", "Co", "Co", "Co", "Co", "Co", "Co", "Co", "Co", "S"], "cell": [[4.280244, 4.716176, 0.0], [-4.280244, 4.716176, 0.0], [0.0, 0.786029, 21.322806]], "positions": [[0.720807, 2.521638, 16.575058], [1.420489, 4.880302, 16.576171], [-1.445543, 6.595032, 17.663656], [-0.697344, 8.949656, 17.663295], [-3.579416, 5.96649, 18.686778], [1.433165, 3.61203, 18.688532], [2.844793, 5.311461, 19.738597], [-0.709758, 7.68103, 19.748797], [0.708605, 4.66195, 20.772233], [-2.852835, 7.03143, 20.779257], [2.847374, 3.232692, 0.503113], [-0.712888, 5.589153, 0.500137], [0.708178, 2.587302, 1.549301], [-2.861647, 4.950496, 1.534592], [-1.434456, 6.642566, 2.587088], [3.575128, 4.302436, 2.596937], [0.74747, 1.277144, 3.647564], [1.420641, 3.680009, 3.610149], [-1.404293, 5.328782, 4.75113], [-0.74456, 7.671254, 4.646905], [3.566147, 5.562533, 15.616398], [-1.422951, 7.919315, 15.601596], [0.680604, 3.806487, 14.459549], [-2.827834, 6.171182, 14.457989], [-1.426536, 7.961829, 13.304266], [-0.725214, 5.59893, 13.316227], [0.724269, 2.545649, 12.328519], [1.40864, 4.908254, 12.346316], [-1.439286, 6.60757, 11.246632], [-0.695543, 8.978154, 11.247113], [0.74536, 1.247007, 10.208623], [1.426151, 3.653353, 10.256146], [-1.402219, 5.305469, 9.094115], [-0.733076, 7.648056, 9.201422], [0.750946, 4.735245, 8.151856], [1.355775, 2.439347, 8.18793], [2.735552, 4.173636, 6.920866], [-0.465101, 6.768685, 6.923555], [1.342255, 2.47269, 5.687357], [-3.662765, 4.504161, 5.684294], [0.721175, 7.237687, 16.574125], [-2.858396, 4.88006, 16.574881], [2.835114, 6.594936, 17.66328], [-0.699022, 4.234674, 17.660372], [0.699534, 5.965372, 18.683952], [1.433461, 8.328653, 18.686495], [-1.43594, 5.312622, 19.742315], [-0.710432, 2.968372, 19.74787], [0.71111, 9.375597, 20.77093], [1.430733, 7.027715, 20.771868], [-1.427948, 3.231818, 0.513592], [-0.710817, 0.871759, 0.493362], [0.709696, 7.292338, 1.530671], [1.427557, 4.952102, 1.536925], [-1.412883, 1.919419, 2.59025], [-0.723217, 4.332687, 2.610512], [0.716292, 6.021649, 3.61542], [-2.841631, 3.64117, 3.600631], [2.882992, 5.327859, 4.680247], [-0.702924, 2.984385, 4.645592], [-0.716326, 5.565648, 15.612147], [-1.421541, 3.200361, 15.594961], [0.683497, 8.522489, 14.460041], [1.457474, 6.165346, 14.462081], [-1.420308, 3.248318, 13.292787], [3.556681, 5.598841, 13.321621], [0.727058, 7.255969, 12.34708], [-2.876323, 4.906176, 12.349261], [2.863544, 6.603164, 11.2436], [-0.713917, 4.295764, 11.227822], [0.721762, 5.999084, 10.242879], [-2.839646, 3.618767, 10.253522], [2.892082, 5.294755, 9.16046], [-0.700958, 2.957504, 9.198855], [-3.647135, 4.463771, 8.139862], [1.55811, 6.969565, 8.134733], [-1.089054, 3.808164, 6.923662], [-0.673806, 1.581335, 6.925502], [1.553316, 7.013896, 5.716824], [0.755155, 4.779525, 5.714114], [-2.266417, 5.588134, 6.919102]]}}, {"cell": "clean (10-13) twin boundary", "dft_version": "0.2.0", "k_mesh": [5, 4, 2], "energy_eV": -492624.10364061885, "stress_GPa": [[1.2645, -0.041, 0.0491], [-0.041, -0.2056, 0.6245], [0.0491, 0.6245, -1.3736]], "total_site_moment_bohr_magnetons": 182.85, "start_made_by": "relaxation in the learned potential PET-OMat", "start_angstrom": {"symbols": ["Co", "Co", "Co", "Co", "Co", "Co", "Co", "Co", "Co", "Co", "Co", "Co", "Co", "Co", "Co", "Co", "Co", "Co", "Co", "Co", "Co", "Co", "Co", "Co", "Co", "Co", "Co", "Co", "Co", "Co", "Co", "Co", "Co", "Co", "Co", "Co", "Co", "Co", "Co", "Co", "Co", "Co", "Co", "Co", "Co", "Co", "Co", "Co", "Co", "Co", "Co", "Co", "Co", "Co", "Co", "Co", "Co", "Co", "Co", "Co", "Co", "Co", "Co", "Co", "Co", "Co", "Co", "Co", "Co", "Co", "Co", "Co", "Co", "Co", "Co", "Co", "Co", "Co", "Co", "Co", "Co", "Co", "Co", "Co", "Co", "Co", "Co", "Co", "Co", "Co", "Co", "Co", "Co", "Co", "Co", "Co"], "cell": [[7.4136, -0.0, -0.0], [-1.2356, 7.573413, -0.0], [-1.215007, 3.408036, 18.323157]], "positions": [[-0.071308, 6.622977, 14.481164], [2.400143, 10.134631, 14.23582], [1.165683, 8.470798, 15.61734], [-0.070311, 4.372035, 15.399248], [2.402095, 10.296046, 16.721732], [1.16606, 6.199172, 16.549107], [-0.068477, 4.54036, 17.865821], [-0.068237, 8.03134, 17.679883], [2.383431, 2.960263, 0.669732], [2.383671, 6.451243, 0.483794], [1.149134, 4.792431, 1.800508], [-0.086902, 0.695556, 1.627882], [2.385504, 6.619567, 2.950367], [1.149511, 2.520805, 2.732275], [-0.084949, 0.856972, 4.113794], [2.386501, 4.368625, 3.86845], [3.635179, 8.303129, 13.210129], [1.162331, 4.779273, 13.293184], [-0.075213, 2.949952, 12.064503], [-0.074289, 6.498415, 12.054003], [1.15883, 4.775444, 10.830948], [1.159183, 8.288173, 10.879035], [2.392717, 6.615387, 9.615849], [1.15929, 2.550564, 9.904503], [1.155904, 8.441039, 8.445111], [-0.077523, 4.376215, 8.733765], [1.156011, 2.70343, 7.470579], [1.156364, 6.216159, 7.518666], [2.389483, 4.493188, 6.295611], [2.390407, 8.041651, 6.285111], [1.152863, 6.21233, 5.05643], [1.151215, 2.688474, 5.139485], [2.399892, 6.622977, 14.481164], [4.871343, 10.134631, 14.23582], [3.636883, 8.470798, 15.61734], [2.400889, 4.372035, 15.399248], [4.873295, 10.296046, 16.721732], [3.63726, 6.199172, 16.549107], [2.402723, 4.54036, 17.865821], [2.402963, 8.03134, 17.679883], [4.854631, 2.960263, 0.669732], [4.854871, 6.451243, 0.483794], [3.620334, 4.792431, 1.800508], [2.384298, 0.695556, 1.627882], [4.856704, 6.619567, 2.950367], [3.620711, 2.520805, 2.732275], [2.386251, 0.856972, 4.113794], [4.857701, 4.368625, 3.86845], [-1.307221, 8.303129, 13.210129], [3.633531, 4.779273, 13.293184], [2.395987, 2.949952, 12.064503], [2.396911, 6.498415, 12.054003], [3.63003, 4.775444, 10.830948], [3.630383, 8.288173, 10.879035], [4.863917, 6.615387, 9.615849], [3.63049, 2.550564, 9.904503], [3.627104, 8.441039, 8.445111], [2.393677, 4.376215, 8.733765], [3.627211, 2.70343, 7.470579], [3.627564, 6.216159, 7.518666], [4.860683, 4.493188, 6.295611], [4.861607, 8.041651, 6.285111], [3.624063, 6.21233, 5.05643], [3.622415, 2.688474, 5.139485], [4.871092, 6.622977, 14.481164], [-0.071057, 10.134631, 14.23582], [-1.305517, 8.470798, 15.61734], [4.872089, 4.372035, 15.399248], [-0.069105, 10.296046, 16.721732], [-1.30514, 6.199172, 16.549107], [4.873923, 4.54036, 17.865821], [4.874163, 8.03134, 17.679883], [-0.087769, 2.960263, 0.669732], [-0.087529, 6.451243, 0.483794], [6.091534, 4.792431, 1.800508], [4.855498, 0.695556, 1.627882], [-0.085696, 6.619567, 2.950367], [6.091911, 2.520805, 2.732275], [4.857451, 0.856972, 4.113794], [-0.084699, 4.368625, 3.86845], [1.163979, 8.303129, 13.210129], [6.104731, 4.779273, 13.293184], [4.867187, 2.949952, 12.064503], [4.868111, 6.498415, 12.054003], [6.10123, 4.775444, 10.830948], [-1.312017, 8.288173, 10.879035], [-0.078483, 6.615387, 9.615849], [6.10169, 2.550564, 9.904503], [-1.315296, 8.441039, 8.445111], [4.864877, 4.376215, 8.733765], [6.098411, 2.70343, 7.470579], [6.098764, 6.216159, 7.518666], [-0.081717, 4.493188, 6.295611], [-0.080793, 8.041651, 6.285111], [6.095263, 6.21233, 5.05643], [6.093615, 2.688474, 5.139485]]}, "relaxed_by_dft_angstrom": {"symbols": ["Co", "Co", "Co", "Co", "Co", "Co", "Co", "Co", "Co", "Co", "Co", "Co", "Co", "Co", "Co", "Co", "Co", "Co", "Co", "Co", "Co", "Co", "Co", "Co", "Co", "Co", "Co", "Co", "Co", "Co", "Co", "Co", "Co", "Co", "Co", "Co", "Co", "Co", "Co", "Co", "Co", "Co", "Co", "Co", "Co", "Co", "Co", "Co", "Co", "Co", "Co", "Co", "Co", "Co", "Co", "Co", "Co", "Co", "Co", "Co", "Co", "Co", "Co", "Co", "Co", "Co", "Co", "Co", "Co", "Co", "Co", "Co", "Co", "Co", "Co", "Co", "Co", "Co", "Co", "Co", "Co", "Co", "Co", "Co", "Co", "Co", "Co", "Co", "Co", "Co", "Co", "Co", "Co", "Co", "Co", "Co"], "cell": [[7.4136, 0.0, 0.0], [-1.2356, 7.573413, 0.0], [-1.215007, 3.408036, 18.323157]], "positions": [[-0.06932, 6.64885, 14.47396], [2.400984, 10.188951, 14.239893], [1.166637, 8.493924, 15.610114], [-0.069882, 4.396785, 15.414468], [2.402877, 10.306472, 16.720107], [1.166482, 6.215333, 16.553379], [-0.067511, 4.54457, 17.866509], [-0.068581, 8.035026, 17.674411], [2.383775, 2.956576, 0.675203], [2.382705, 6.447033, 0.483105], [1.148712, 4.776269, 1.796236], [-0.087683, 0.68513, 1.629508], [2.385076, 6.594818, 2.935146], [1.148557, 2.497679, 2.739501], [-0.08579, 0.802652, 4.109722], [2.384514, 4.342753, 3.875654], [3.637808, 8.35349, 13.205769], [1.164238, 4.825351, 13.292336], [-0.073833, 2.960245, 12.063854], [-0.073758, 6.544958, 12.053278], [1.159217, 4.806254, 10.841246], [1.15712, 8.32475, 10.874947], [2.392562, 6.612077, 9.636264], [1.158405, 2.586865, 9.895426], [1.156789, 8.404738, 8.454189], [-0.077368, 4.379525, 8.713351], [1.158074, 2.666853, 7.474667], [1.155977, 6.185349, 7.508368], [2.388952, 4.446644, 6.296336], [2.389027, 8.031358, 6.285761], [1.150956, 6.166251, 5.057279], [1.148586, 2.638112, 5.143846], [2.40188, 6.64885, 14.47396], [4.872184, 10.188951, 14.239893], [3.637837, 8.493924, 15.610114], [2.401318, 4.396785, 15.414468], [4.874077, 10.306472, 16.720107], [3.637682, 6.215333, 16.553379], [2.403689, 4.54457, 17.866509], [2.402619, 8.035026, 17.674411], [4.854975, 2.956576, 0.675203], [4.853905, 6.447033, 0.483105], [3.619912, 4.776269, 1.796236], [2.383517, 0.68513, 1.629508], [4.856276, 6.594818, 2.935146], [3.619757, 2.497679, 2.739501], [2.38541, 0.802652, 4.109722], [4.855714, 4.342753, 3.875654], [-1.304592, 8.35349, 13.205769], [3.635438, 4.825351, 13.292336], [2.397367, 2.960245, 12.063854], [2.397442, 6.544958, 12.053278], [3.630417, 4.806254, 10.841246], [3.62832, 8.32475, 10.874947], [4.863762, 6.612077, 9.636264], [3.629605, 2.586865, 9.895426], [3.627989, 8.404738, 8.454189], [2.393832, 4.379525, 8.713351], [3.629274, 2.666853, 7.474667], [3.627177, 6.185349, 7.508368], [4.860152, 4.446644, 6.296336], [4.860227, 8.031358, 6.285761], [3.622156, 6.166251, 5.057279], [3.619786, 2.638112, 5.143846], [4.87308, 6.64885, 14.47396], [-0.070216, 10.188951, 14.239893], [-1.304563, 8.493924, 15.610114], [4.872518, 4.396785, 15.414468], [-0.068323, 10.306472, 16.720107], [-1.304718, 6.215333, 16.553379], [4.874889, 4.54457, 17.866509], [4.873819, 8.035026, 17.674411], [-0.087425, 2.956576, 0.675203], [-0.088495, 6.447033, 0.483105], [6.091112, 4.776269, 1.796236], [4.854717, 0.68513, 1.629508], [-0.086124, 6.594818, 2.935146], [6.090957, 2.497679, 2.739501], [4.85661, 0.802652, 4.109722], [-0.086686, 4.342753, 3.875654], [1.166608, 8.35349, 13.205769], [6.106638, 4.825351, 13.292336], [4.868567, 2.960245, 12.063854], [4.868642, 6.544958, 12.053278], [6.101617, 4.806254, 10.841246], [-1.31408, 8.32475, 10.874947], [-0.078638, 6.612077, 9.636264], [6.100805, 2.586865, 9.895426], [-1.314411, 8.404738, 8.454189], [4.865032, 4.379525, 8.713351], [6.100474, 2.666853, 7.474667], [6.098377, 6.185349, 7.508368], [-0.082248, 4.446644, 6.296336], [-0.082173, 8.031358, 6.285761], [6.093356, 6.166251, 5.057279], [6.090986, 2.638112, 5.143846]]}}, {"cell": "(10-13) twin boundary with one S", "site": "in place of one Co, 0.1 Å from site 1, with like sites only 2.33 Å apart, 11 neighbours at 2.32–2.60 Å and the next at 3.43", "energy_from_the_grain_eV": -0.361, "dft_version": "0.2.0", "k_mesh": [5, 4, 2], "energy_eV": -488398.1779117949, "stress_GPa": [[0.7625, -0.0228, 0.0239], [-0.0228, -0.4648, 0.6297], [0.0239, 0.6297, -1.2761]], "total_site_moment_bohr_magnetons": 180.55, "start_made_by": "relaxation in the learned potential PET-OMat", "start_angstrom": {"symbols": ["Co", "Co", "Co", "Co", "Co", "Co", "Co", "Co", "Co", "Co", "Co", "Co", "Co", "Co", "Co", "Co", "Co", "Co", "Co", "Co", "Co", "Co", "Co", "Co", "Co", "Co", "Co", "Co", "Co", "Co", "Co", "Co", "Co", "Co", "Co", "Co", "Co", "Co", "Co", "Co", "Co", "Co", "Co", "Co", "Co", "Co", "Co", "Co", "Co", "Co", "Co", "Co", "Co", "Co", "Co", "Co", "Co", "Co", "Co", "Co", "Co", "Co", "Co", "S", "Co", "Co", "Co", "Co", "Co", "Co", "Co", "Co", "Co", "Co", "Co", "Co", "Co", "Co", "Co", "Co", "Co", "Co", "Co", "Co", "Co", "Co", "Co", "Co", "Co", "Co", "Co", "Co", "Co", "Co", "Co", "Co"], "cell": [[7.4136, 0.0, 0.0], [-1.2356, 7.573413, 0.0], [-1.215007, 3.408036, 18.323157]], "positions": [[-0.066236, 6.651702, 14.48027], [2.403377, 10.191989, 14.242771], [1.168521, 8.498542, 15.61495], [-0.067843, 4.400398, 15.419988], [2.404667, 10.310952, 16.726367], [1.169129, 6.220121, 16.558795], [-0.065667, 4.549438, 17.873407], [-0.066298, 8.042079, 17.681472], [2.383883, 2.963523, 0.679883], [2.383642, 6.454102, 0.49134], [1.150168, 4.785245, 1.810794], [-0.088109, 0.690187, 1.635221], [2.384094, 6.598867, 2.953786], [1.137937, 2.504911, 2.738554], [-0.086042, 0.80298, 4.116977], [2.37906, 4.350375, 3.884705], [3.640927, 8.357057, 13.206144], [1.167618, 4.82744, 13.296813], [-0.072044, 2.964787, 12.072044], [-0.071388, 6.547762, 12.060119], [1.16262, 4.809417, 10.846218], [1.161461, 8.330861, 10.877662], [2.39199, 6.609461, 9.639981], [1.158431, 2.588966, 9.906765], [1.159746, 8.416107, 8.454636], [-0.076119, 4.389555, 8.732591], [1.143194, 2.6717, 7.501704], [1.154074, 6.183622, 7.518097], [2.359896, 4.492954, 6.323568], [2.390338, 7.962899, 6.328871], [1.14446, 6.173494, 5.058425], [1.085069, 2.642187, 5.168032], [2.40481, 6.653221, 14.477185], [4.873305, 10.192492, 14.243949], [3.639972, 8.498479, 15.613388], [2.403859, 4.400986, 15.420062], [4.875666, 10.311455, 16.726469], [3.639868, 6.220488, 16.558395], [2.405698, 4.549469, 17.874574], [2.404711, 8.042039, 17.679404], [4.857147, 2.96271, 0.680282], [4.85531, 6.453948, 0.491519], [3.620162, 4.786977, 1.803513], [2.384949, 0.691253, 1.638734], [4.850849, 6.601492, 2.956023], [3.621874, 2.508895, 2.706266], [2.375351, 0.81199, 4.13053], [4.861454, 4.35267, 3.883609], [-1.301514, 8.355457, 13.215536], [3.637371, 4.827215, 13.295741], [2.402953, 2.959784, 12.058509], [2.400463, 6.546538, 12.055007], [3.631594, 4.799303, 10.844085], [3.6246, 8.328345, 10.872881], [4.8635, 6.609368, 9.643302], [3.630377, 2.578499, 9.832447], [3.629134, 8.414376, 8.452921], [2.405178, 4.366449, 8.711029], [3.632912, 2.662078, 7.343681], [3.630352, 6.184784, 7.525526], [4.892453, 4.494542, 6.326362], [4.868648, 8.025067, 6.303404], [3.625179, 6.175711, 5.067918], [3.602081, 2.601171, 5.031465], [4.875281, 6.65231, 14.47889], [-0.06657, 10.192795, 14.244302], [-1.302359, 8.498666, 15.617385], [4.874291, 4.400616, 15.419377], [-0.066613, 10.311779, 16.72697], [-1.302523, 6.220562, 16.55877], [4.876006, 4.549994, 17.872469], [4.874871, 8.042435, 17.680965], [-0.086773, 2.966521, 0.678722], [-0.087517, 6.451622, 0.492839], [6.08986, 4.784316, 1.809634], [4.857168, 0.688168, 1.639839], [-0.078507, 6.614985, 2.947866], [6.102153, 2.505274, 2.739829], [4.86892, 0.80782, 4.126642], [-0.088762, 4.361882, 3.880607], [1.169099, 8.356157, 13.209462], [6.107789, 4.827215, 13.297072], [4.866485, 2.959519, 12.058358], [4.867237, 6.546527, 12.057261], [6.101805, 4.810549, 10.847279], [-1.316989, 8.328162, 10.888688], [-0.075628, 6.621746, 9.64816], [6.102814, 2.59061, 9.90688], [-1.313921, 8.402365, 8.472667], [4.858104, 4.366453, 8.71403], [6.118764, 2.671692, 7.501145], [6.099912, 6.185127, 7.519851], [-0.082207, 4.460023, 6.311633], [-0.089297, 8.024793, 6.305945], [6.098486, 6.177613, 5.063646], [6.138528, 2.641741, 5.168432]]}, "relaxed_by_dft_angstrom": {"symbols": ["Co", "Co", "Co", "Co", "Co", "Co", "Co", "Co", "Co", "Co", "Co", "Co", "Co", "Co", "Co", "Co", "Co", "Co", "Co", "Co", "Co", "Co", "Co", "Co", "Co", "Co", "Co", "Co", "Co", "Co", "Co", "Co", "Co", "Co", "Co", "Co", "Co", "Co", "Co", "Co", "Co", "Co", "Co", "Co", "Co", "Co", "Co", "Co", "Co", "Co", "Co", "Co", "Co", "Co", "Co", "Co", "Co", "Co", "Co", "Co", "Co", "Co", "Co", "S", "Co", "Co", "Co", "Co", "Co", "Co", "Co", "Co", "Co", "Co", "Co", "Co", "Co", "Co", "Co", "Co", "Co", "Co", "Co", "Co", "Co", "Co", "Co", "Co", "Co", "Co", "Co", "Co", "Co", "Co", "Co", "Co"], "cell": [[7.4136, 0.0, 0.0], [-1.2356, 7.573413, 0.0], [-1.215007, 3.408036, 18.323157]], "positions": [[-0.065824, 6.641837, 14.481693], [2.403981, 10.189445, 14.241812], [1.16738, 8.489154, 15.613977], [-0.06779, 4.399528, 15.42009], [2.404689, 10.300389, 16.732676], [1.168884, 6.219867, 16.557062], [-0.065095, 4.541403, 17.87873], [-0.065417, 8.044428, 17.676798], [2.38314, 2.954387, 0.688458], [2.381012, 6.456301, 0.480069], [1.14935, 4.778969, 1.821554], [-0.089688, 0.689235, 1.631043], [2.382976, 6.585495, 2.966109], [1.135679, 2.507899, 2.732986], [-0.086902, 0.80679, 4.123901], [2.383923, 4.35605, 3.876571], [3.643645, 8.350408, 13.207195], [1.16855, 4.818047, 13.294958], [-0.071757, 2.954214, 12.074978], [-0.071317, 6.544718, 12.061978], [1.159245, 4.804149, 10.852146], [1.158569, 8.328446, 10.877346], [2.392462, 6.609692, 9.63081], [1.156065, 2.591106, 9.909938], [1.163563, 8.432189, 8.452757], [-0.077175, 4.394958, 8.729455], [1.137404, 2.677138, 7.500232], [1.156179, 6.201968, 7.510818], [2.363309, 4.48826, 6.311772], [2.387876, 7.966687, 6.313331], [1.14225, 6.189714, 5.05601], [1.087753, 2.656686, 5.165537], [2.405334, 6.641843, 14.47825], [4.873858, 10.188696, 14.244407], [3.640787, 8.490939, 15.612191], [2.404341, 4.399339, 15.420742], [4.876106, 10.306547, 16.726029], [3.639297, 6.221307, 16.554367], [2.406106, 4.542274, 17.872664], [2.404971, 8.041517, 17.672188], [4.855826, 2.951423, 0.690214], [4.858328, 6.457197, 0.481262], [3.61939, 4.791563, 1.796137], [2.387291, 0.68562, 1.635832], [4.855336, 6.5929, 2.96742], [3.620293, 2.5194, 2.699306], [2.371059, 0.821657, 4.131655], [4.856324, 4.360655, 3.871347], [-1.299381, 8.349341, 13.217025], [3.638172, 4.820109, 13.293231], [2.404966, 2.954986, 12.063876], [2.399467, 6.542923, 12.051216], [3.629944, 4.800034, 10.84682], [3.623347, 8.324423, 10.871299], [4.859266, 6.604827, 9.635731], [3.628363, 2.577711, 9.851153], [3.626509, 8.431484, 8.449505], [2.39935, 4.372527, 8.710083], [3.631773, 2.703, 7.407217], [3.629655, 6.200115, 7.513367], [4.887083, 4.487615, 6.314352], [4.880203, 8.025903, 6.300689], [3.624897, 6.206754, 5.061623], [3.621094, 2.578064, 5.091729], [4.875957, 6.641422, 14.479354], [-0.065957, 10.188931, 14.244876], [-1.302892, 8.489516, 15.619126], [4.873105, 4.398319, 15.420159], [-0.066876, 10.306267, 16.724122], [-1.302468, 6.218309, 16.554985], [4.874932, 4.546302, 17.872689], [4.873757, 8.041995, 17.675184], [-0.085772, 2.965635, 0.674587], [-0.088108, 6.447953, 0.490366], [6.090593, 4.779574, 1.817522], [4.856722, 0.682951, 1.633391], [-0.081095, 6.623565, 2.945381], [6.106052, 2.509745, 2.729842], [4.871416, 0.821616, 4.118632], [-0.088907, 4.365669, 3.876571], [1.172257, 8.350964, 13.211361], [6.108633, 4.817009, 13.294204], [4.86437, 2.951218, 12.061907], [4.868086, 6.541737, 12.054687], [6.104202, 4.803958, 10.855455], [-1.320724, 8.324202, 10.885067], [-0.073695, 6.622896, 9.64944], [6.10008, 2.593363, 9.908421], [-1.313437, 8.403433, 8.470739], [4.861117, 4.367514, 8.713602], [6.130311, 2.674332, 7.495105], [6.098576, 6.185906, 7.520929], [-0.079654, 4.472941, 6.317588], [-0.101472, 8.028563, 6.305623], [6.096494, 6.184777, 5.06234], [6.13285, 2.658139, 5.16131]]}}, {"cell": "(10-13) twin boundary with one S", "site": "in place of one Co, 0.1 Å from site 1, with like sites only 2.33 Å apart, 11 neighbours at 2.31–2.59 Å and the next at 3.45", "energy_from_the_grain_eV": -0.354, "dft_version": "0.2.0", "k_mesh": [5, 4, 2], "energy_eV": -488398.1699507352, "stress_GPa": [[0.7859, -0.0076, 0.0016], [-0.0076, -0.3934, 0.4725], [0.0016, 0.4725, -1.2118]], "total_site_moment_bohr_magnetons": 180.44, "start_made_by": "relaxation in the learned potential PET-OMat", "start_angstrom": {"symbols": ["Co", "Co", "Co", "Co", "Co", "Co", "Co", "Co", "Co", "Co", "Co", "Co", "Co", "Co", "Co", "Co", "Co", "Co", "Co", "Co", "Co", "Co", "Co", "Co", "Co", "Co", "Co", "Co", "Co", "Co", "Co", "Co", "Co", "Co", "Co", "Co", "Co", "Co", "Co", "Co", "Co", "Co", "Co", "Co", "Co", "Co", "Co", "Co", "Co", "Co", "Co", "Co", "Co", "Co", "Co", "Co", "Co", "Co", "Co", "Co", "Co", "Co", "Co", "Co", "Co", "Co", "Co", "Co", "Co", "Co", "Co", "Co", "Co", "Co", "Co", "Co", "Co", "Co", "Co", "Co", "Co", "Co", "Co", "Co", "Co", "Co", "Co", "Co", "Co", "Co", "S", "Co", "Co", "Co", "Co", "Co"], "cell": [[7.4136, 0.0, 0.0], [-1.2356, 7.573413, 0.0], [-1.215007, 3.408036, 18.323157]], "positions": [[-0.067405, 6.655694, 14.477887], [2.402636, 10.194182, 14.246242], [1.16824, 8.498436, 15.616451], [-0.068267, 4.402142, 15.419573], [2.404586, 10.310329, 16.725099], [1.168535, 6.218795, 16.556727], [-0.067844, 4.548924, 17.872028], [-0.068726, 8.036302, 17.680078], [2.384504, 2.961032, 0.676739], [2.384561, 6.44925, 0.486368], [1.146651, 4.778999, 1.799956], [-0.088799, 0.688732, 1.638918], [2.387116, 6.600958, 2.931773], [1.151155, 2.499168, 2.737651], [-0.085046, 0.809122, 4.118776], [2.382762, 4.349199, 3.86617], [3.640641, 8.360192, 13.207755], [1.166034, 4.832439, 13.296094], [-0.071828, 2.971055, 12.069442], [-0.070818, 6.551482, 12.055864], [1.158907, 4.816677, 10.836387], [1.153993, 8.327961, 10.879948], [2.401043, 6.634939, 9.631347], [1.170443, 2.59289, 9.907679], [1.158398, 8.401945, 8.45515], [-0.071782, 4.382336, 8.714532], [1.21756, 2.6698, 7.459872], [1.159967, 6.194621, 7.509966], [2.38851, 4.459791, 6.289874], [2.38431, 8.025499, 6.275507], [1.150811, 6.163487, 5.05618], [1.163717, 2.639769, 5.127173], [2.405046, 6.65545, 14.477695], [4.874075, 10.194434, 14.245181], [3.639526, 8.498471, 15.615075], [2.40336, 4.402286, 15.418881], [4.875156, 10.310352, 16.72447], [3.639823, 6.219811, 16.561015], [2.406422, 4.548891, 17.871924], [2.40563, 8.036447, 17.68055], [4.86245, 2.956796, 0.690733], [4.855705, 6.449443, 0.489225], [3.622474, 4.778273, 1.801552], [2.38358, 0.686732, 1.628439], [4.855532, 6.592423, 2.938928], [3.618458, 2.498378, 2.73794], [2.384746, 0.797717, 4.101653], [4.864636, 4.325894, 3.885928], [-1.301564, 8.360023, 13.206563], [3.63724, 4.832669, 13.29572], [2.398322, 2.972714, 12.069352], [2.397755, 6.548613, 12.053982], [3.632625, 4.817939, 10.834878], [3.626951, 8.327971, 10.876724], [4.862307, 6.616803, 9.626199], [3.617861, 2.592465, 9.907787], [3.628004, 8.423829, 8.438454], [2.394438, 4.399504, 8.719068], [3.573872, 2.6719, 7.459892], [3.620436, 6.192848, 7.518163], [4.830863, 4.49507, 6.276396], [4.860109, 7.945754, 6.240525], [3.618012, 6.158602, 5.052609], [3.601124, 2.640661, 5.127153], [4.875548, 6.655857, 14.478496], [-0.067638, 10.193984, 14.246197], [-1.303058, 8.498783, 15.614611], [4.87408, 4.402937, 15.419455], [-0.067239, 10.311126, 16.725891], [-1.302776, 6.219962, 16.560986], [4.876554, 4.546659, 17.871806], [4.875192, 8.03769, 17.680825], [-0.093645, 2.956239, 0.690967], [-0.089725, 6.449936, 0.487847], [6.090922, 4.774499, 1.802992], [4.858755, 0.690232, 1.636889], [-0.086161, 6.591172, 2.936636], [6.091551, 2.49354, 2.804952], [4.856309, 0.810235, 4.117613], [-0.09562, 4.324389, 3.884173], [1.170181, 8.359662, 13.210196], [6.108522, 4.833166, 13.297746], [4.868214, 2.972889, 12.069916], [4.868929, 6.552589, 12.056538], [6.102779, 4.824457, 10.843955], [-1.311902, 8.323574, 10.873018], [-0.08452, 6.619744, 9.623087], [6.101637, 2.598857, 9.968404], [-1.310681, 8.421289, 8.43977], [4.864374, 4.381247, 8.71378], [6.104659, 2.659402, 7.604392], [6.102154, 6.196325, 7.507996], [-0.052465, 4.488539, 6.274329], [-0.076757, 8.025173, 6.276135], [6.098152, 6.159011, 5.044736], [6.08888, 2.622514, 5.290085]]}, "relaxed_by_dft_angstrom": {"symbols": ["Co", "Co", "Co", "Co", "Co", "Co", "Co", "Co", "Co", "Co", "Co", "Co", "Co", "Co", "Co", "Co", "Co", "Co", "Co", "Co", "Co", "Co", "Co", "Co", "Co", "Co", "Co", "Co", "Co", "Co", "Co", "Co", "Co", "Co", "Co", "Co", "Co", "Co", "Co", "Co", "Co", "Co", "Co", "Co", "Co", "Co", "Co", "Co", "Co", "Co", "Co", "Co", "Co", "Co", "Co", "Co", "Co", "Co", "Co", "Co", "Co", "Co", "Co", "Co", "Co", "Co", "Co", "Co", "Co", "Co", "Co", "Co", "Co", "Co", "Co", "Co", "Co", "Co", "Co", "Co", "Co", "Co", "Co", "Co", "Co", "Co", "Co", "Co", "Co", "Co", "S", "Co", "Co", "Co", "Co", "Co"], "cell": [[7.4136, 0.0, 0.0], [-1.2356, 7.573413, 0.0], [-1.215007, 3.408036, 18.323157]], "positions": [[-0.066897, 6.651754, 14.475621], [2.405458, 10.190199, 14.247145], [1.168172, 8.495471, 15.617603], [-0.06764, 4.398007, 15.425007], [2.405047, 10.310155, 16.72037], [1.16793, 6.217823, 16.5583], [-0.067808, 4.548232, 17.869299], [-0.069894, 8.033929, 17.684139], [2.383893, 2.963006, 0.671229], [2.383651, 6.449177, 0.488782], [1.149077, 4.782362, 1.79544], [-0.089146, 0.689723, 1.640834], [2.387559, 6.609267, 2.927615], [1.151074, 2.504584, 2.736657], [-0.08884, 0.829619, 4.1167], [2.381846, 4.355402, 3.871971], [3.64012, 8.351572, 13.209407], [1.167798, 4.822799, 13.296618], [-0.070525, 2.963716, 12.054606], [-0.06851, 6.546491, 12.056795], [1.163433, 4.807906, 10.836175], [1.151509, 8.31643, 10.879411], [2.399774, 6.635411, 9.630007], [1.175698, 2.584052, 9.915104], [1.161258, 8.40565, 8.448574], [-0.074641, 4.384886, 8.736816], [1.216046, 2.680147, 7.467656], [1.157662, 6.196362, 7.511531], [2.38864, 4.471466, 6.288272], [2.372794, 8.030939, 6.275936], [1.146615, 6.161436, 5.055996], [1.168222, 2.64735, 5.129567], [2.406408, 6.650323, 14.476754], [4.874996, 10.190523, 14.245604], [3.639719, 8.49582, 15.612325], [2.403778, 4.399224, 15.423844], [4.874794, 10.309658, 16.722452], [3.639786, 6.216238, 16.565787], [2.404721, 4.54925, 17.870467], [2.406419, 8.035051, 17.683521], [4.860414, 2.960962, 0.683851], [4.854411, 6.44839, 0.498953], [3.618311, 4.78313, 1.79682], [2.381331, 0.687237, 1.634796], [4.855141, 6.597587, 2.949815], [3.616743, 2.502721, 2.737033], [2.382988, 0.801016, 4.107906], [4.859572, 4.333632, 3.882755], [-1.297701, 8.352106, 13.210823], [3.637911, 4.824855, 13.292794], [2.399669, 2.964915, 12.069823], [2.397977, 6.5419, 12.055637], [3.629275, 4.809465, 10.833793], [3.629356, 8.314407, 10.874918], [4.861921, 6.593584, 9.617428], [3.61454, 2.582701, 9.916006], [3.623708, 8.423603, 8.442234], [2.396563, 4.392401, 8.7227], [3.596524, 2.686948, 7.467642], [3.621475, 6.206331, 7.523869], [4.831531, 4.49563, 6.28439], [4.859533, 7.949152, 6.255188], [3.616661, 6.178415, 5.061065], [3.590578, 2.65021, 5.128456], [4.875437, 6.652799, 14.477588], [-0.068375, 10.189012, 14.246903], [-1.303715, 8.496222, 15.612826], [4.873723, 4.399972, 15.423472], [-0.066955, 10.311128, 16.719946], [-1.302782, 6.218274, 16.564268], [4.876659, 4.546222, 17.866489], [4.874919, 8.040352, 17.679477], [-0.093864, 2.957508, 0.685115], [-0.088722, 6.448616, 0.492813], [6.089864, 4.782419, 1.797404], [4.858021, 0.693015, 1.635777], [-0.089573, 6.593958, 2.941059], [6.089995, 2.493426, 2.791456], [4.856452, 0.82913, 4.113806], [-0.095033, 4.32759, 3.884196], [1.17326, 8.350952, 13.212941], [6.10983, 4.82748, 13.299775], [4.86905, 2.963109, 12.055693], [4.869794, 6.548658, 12.060862], [6.102797, 4.821122, 10.859405], [-1.310187, 8.315809, 10.877828], [-0.079852, 6.603731, 9.607842], [6.102923, 2.59287, 9.972446], [-1.305597, 8.42973, 8.449168], [4.871416, 4.382926, 8.731929], [6.10192, 2.631608, 7.531233], [6.102374, 6.222177, 7.519564], [-0.062972, 4.475174, 6.290804], [-0.064252, 8.02537, 6.280068], [6.096963, 6.175028, 5.058777], [6.082793, 2.662895, 5.220719]]}}, {"cell": "(10-13) twin boundary with one S", "site": "interstitial, with like sites only 2.47 Å apart, 9 neighbours at 2.09–2.63 Å and the next at 3.44", "energy_from_the_grain_eV": -0.08, "dft_version": "0.2.0", "k_mesh": [5, 4, 2], "energy_eV": -493529.36616953963, "stress_GPa": [[-2.0322, -0.0354, 0.0339], [-0.0354, -3.1549, 0.5049], [0.0339, 0.5049, -3.6579]], "total_site_moment_bohr_magnetons": 180.7, "start_made_by": "relaxation in the learned potential PET-OMat", "start_angstrom": {"symbols": ["Co", "Co", "Co", "Co", "Co", "Co", "Co", "Co", "Co", "Co", "Co", "Co", "Co", "Co", "Co", "Co", "Co", "Co", "Co", "Co", "Co", "Co", "Co", "Co", "Co", "Co", "Co", "Co", "Co", "Co", "Co", "Co", "Co", "Co", "Co", "Co", "Co", "Co", "Co", "Co", "Co", "Co", "Co", "Co", "Co", "Co", "Co", "Co", "Co", "Co", "Co", "Co", "Co", "Co", "Co", "Co", "Co", "Co", "Co", "Co", "Co", "Co", "Co", "Co", "Co", "Co", "Co", "Co", "Co", "Co", "Co", "Co", "Co", "Co", "Co", "Co", "Co", "Co", "Co", "Co", "Co", "Co", "Co", "Co", "Co", "Co", "Co", "Co", "Co", "Co", "Co", "Co", "Co", "Co", "Co", "Co", "S"], "cell": [[7.4136, 0.0, 0.0], [-1.2356, 7.573413, 0.0], [-1.215007, 3.408036, 18.323157]], "positions": [[-0.090183, 6.632599, 14.537904], [2.401144, 10.208395, 14.296459], [1.163458, 8.509988, 15.661317], [-0.069527, 4.402749, 15.455382], [2.401885, 10.316496, 16.740823], [1.165608, 6.218432, 16.589891], [-0.067353, 4.545632, 17.892765], [-0.072539, 8.037796, 17.696332], [2.382792, 2.958017, 0.693765], [2.382737, 6.446761, 0.496772], [1.148771, 4.775774, 1.805738], [-0.088268, 0.682345, 1.640513], [2.384883, 6.591324, 2.936971], [1.149008, 2.49307, 2.745013], [-0.086395, 0.797853, 4.106753], [2.383435, 4.336461, 3.874843], [3.751736, 8.286686, 13.32788], [1.146524, 4.885768, 13.332738], [-0.068765, 2.972521, 12.071518], [-0.088005, 6.558852, 12.060529], [1.143116, 4.860958, 10.817336], [1.041811, 8.247434, 10.751881], [2.392321, 6.595508, 9.587783], [1.143147, 2.614003, 9.879531], [1.155541, 8.407071, 8.412675], [-0.074655, 4.372987, 8.68576], [1.160247, 2.662521, 7.460944], [1.156459, 6.179149, 7.48035], [2.388444, 4.440117, 6.285984], [2.39, 8.022359, 6.265212], [1.150436, 6.159351, 5.045691], [1.145862, 2.631164, 5.138189], [2.399976, 6.649719, 14.528059], [4.887341, 10.213785, 14.275966], [3.640883, 8.507392, 15.66013], [2.400757, 4.406693, 15.436837], [4.876365, 10.309134, 16.746744], [3.640104, 6.215304, 16.58657], [2.40282, 4.546542, 17.885869], [2.403021, 8.03408, 17.702767], [4.855416, 2.957234, 0.692201], [4.853106, 6.445702, 0.496988], [3.619041, 4.775766, 1.807369], [2.384471, 0.683206, 1.639583], [4.855306, 6.591437, 2.935857], [3.619737, 2.493499, 2.743813], [2.384186, 0.79742, 4.107003], [4.854545, 4.336073, 3.873253], [-1.306298, 8.367786, 13.212476], [3.637178, 4.887423, 13.334708], [2.307434, 3.171893, 12.078972], [2.394394, 6.544832, 12.059649], [3.633581, 4.862291, 10.814244], [3.74306, 8.238694, 10.752383], [4.891791, 6.572063, 9.584605], [3.631103, 2.596996, 9.853203], [3.633384, 8.405013, 8.413017], [2.395982, 4.375414, 8.702365], [3.631421, 2.668243, 7.46121], [3.63054, 6.175716, 7.483982], [4.861712, 4.438241, 6.283405], [4.862662, 8.024785, 6.272048], [3.622759, 6.158292, 5.047215], [3.616948, 2.630042, 5.137679], [4.896308, 6.624284, 14.531173], [-0.08527, 10.222389, 14.273973], [-1.304491, 8.501551, 15.626867], [4.874803, 4.397221, 15.443122], [-0.069865, 10.311205, 16.745198], [-1.304817, 6.218265, 16.599888], [4.875716, 4.543979, 17.888894], [4.877447, 8.03713, 17.695846], [-0.087847, 2.956582, 0.698645], [-0.088566, 6.447164, 0.499096], [6.089917, 4.775744, 1.805316], [4.854075, 0.682896, 1.637842], [-0.085993, 6.591449, 2.936108], [6.089902, 2.493135, 2.744], [4.856252, 0.796607, 4.106467], [-0.087588, 4.335775, 3.871446], [1.049771, 8.29385, 13.331357], [6.128804, 4.860841, 13.334124], [4.962539, 3.161669, 12.080164], [4.886717, 6.540945, 12.059605], [6.123654, 4.836007, 10.816152], [-1.315298, 8.331682, 10.87757], [-0.100731, 6.581801, 9.579862], [6.118295, 2.605414, 9.87576], [-1.31226, 8.403539, 8.448556], [4.869425, 4.36564, 8.696233], [6.106997, 2.659948, 7.457794], [6.099891, 6.183036, 7.47012], [-0.082255, 4.43971, 6.279334], [-0.08401, 8.025981, 6.272504], [6.093034, 6.158349, 5.040739], [6.087824, 2.630608, 5.135873], [2.395291, 9.135049, 12.035886]]}, "relaxed_by_dft_angstrom": {"symbols": ["Co", "Co", "Co", "Co", "Co", "Co", "Co", "Co", "Co", "Co", "Co", "Co", "Co", "Co", "Co", "Co", "Co", "Co", "Co", "Co", "Co", "Co", "Co", "Co", "Co", "Co", "Co", "Co", "Co", "Co", "Co", "Co", "Co", "Co", "Co", "Co", "Co", "Co", "Co", "Co", "Co", "Co", "Co", "Co", "Co", "Co", "Co", "Co", "Co", "Co", "Co", "Co", "Co", "Co", "Co", "Co", "Co", "Co", "Co", "Co", "Co", "Co", "Co", "Co", "Co", "Co", "Co", "Co", "Co", "Co", "Co", "Co", "Co", "Co", "Co", "Co", "Co", "Co", "Co", "Co", "Co", "Co", "Co", "Co", "Co", "Co", "Co", "Co", "Co", "Co", "Co", "Co", "Co", "Co", "Co", "Co", "S"], "cell": [[7.4136, 0.0, 0.0], [-1.2356, 7.573413, 0.0], [-1.215007, 3.408036, 18.323157]], "positions": [[-0.090775, 6.633197, 14.550975], [2.400622, 10.187285, 14.287055], [1.167937, 8.507727, 15.677539], [-0.070792, 4.401609, 15.45031], [2.400708, 10.33128, 16.728872], [1.161892, 6.22151, 16.589691], [-0.068066, 4.543271, 17.89363], [-0.076463, 8.039423, 17.70392], [2.382428, 2.960651, 0.69304], [2.383191, 6.449649, 0.495738], [1.149761, 4.780196, 1.805534], [-0.089702, 0.682361, 1.641483], [2.38426, 6.595174, 2.935653], [1.148111, 2.494949, 2.747622], [-0.08741, 0.803628, 4.10105], [2.382021, 4.341139, 3.876581], [3.749714, 8.252443, 13.343909], [1.134935, 4.863775, 13.329329], [-0.068482, 2.936891, 12.07385], [-0.090114, 6.550044, 12.058753], [1.133762, 4.840148, 10.818256], [1.042054, 8.219609, 10.728075], [2.393788, 6.594871, 9.5871], [1.146922, 2.605612, 9.879251], [1.163032, 8.407203, 8.387269], [-0.071118, 4.377452, 8.692151], [1.164642, 2.668855, 7.461636], [1.156367, 6.187, 7.478248], [2.388584, 4.446505, 6.288422], [2.390492, 8.032171, 6.257346], [1.149124, 6.167784, 5.050635], [1.144019, 2.640032, 5.134386], [2.397943, 6.652513, 14.523497], [4.882783, 10.201862, 14.27931], [3.637121, 8.50366, 15.675582], [2.398899, 4.411908, 15.430085], [4.87556, 10.311295, 16.747558], [3.640886, 6.217884, 16.585754], [2.402435, 4.54858, 17.885911], [2.402049, 8.032436, 17.711682], [4.853871, 2.960963, 0.690668], [4.850571, 6.446733, 0.494781], [3.618213, 4.778125, 1.812849], [2.383887, 0.686404, 1.637731], [4.854615, 6.595614, 2.934797], [3.619679, 2.49561, 2.748623], [2.383052, 0.803486, 4.102158], [4.852774, 4.339235, 3.876147], [-1.310388, 8.36095, 13.209399], [3.638424, 4.866873, 13.342453], [2.311315, 3.211974, 12.087998], [2.392895, 6.532412, 12.054554], [3.637284, 4.840607, 10.807307], [3.749186, 8.212333, 10.729945], [4.897581, 6.573911, 9.581342], [3.633018, 2.583111, 9.860495], [3.632205, 8.403425, 8.389587], [2.398235, 4.385289, 8.708701], [3.635866, 2.686306, 7.469387], [3.63493, 6.183904, 7.481274], [4.864298, 4.442999, 6.28343], [4.867835, 8.031448, 6.266646], [3.620583, 6.167491, 5.051243], [3.613306, 2.639624, 5.13628], [4.896688, 6.624977, 14.538299], [-0.081602, 10.208841, 14.276547], [-1.305528, 8.498582, 15.63336], [4.874138, 4.398513, 15.442721], [-0.070519, 10.314886, 16.741573], [-1.306517, 6.217449, 16.608313], [4.87403, 4.543901, 17.892685], [4.879763, 8.03521, 17.704596], [-0.088052, 2.957329, 0.699804], [-0.089115, 6.449515, 0.501315], [6.088057, 4.781292, 1.806008], [4.853035, 0.687352, 1.637533], [-0.085856, 6.593596, 2.93779], [6.089578, 2.495467, 2.747574], [4.855728, 0.802268, 4.102166], [-0.088782, 4.339428, 3.870968], [1.04479, 8.260542, 13.346545], [6.135171, 4.849353, 13.327661], [4.964212, 3.196167, 12.089863], [4.886293, 6.522932, 12.058466], [6.133187, 4.823329, 10.821922], [-1.312793, 8.336552, 10.892189], [-0.099945, 6.584256, 9.568094], [6.118039, 2.598665, 9.874798], [-1.30984, 8.410073, 8.444202], [4.869081, 4.374124, 8.698843], [6.109526, 2.666631, 7.459538], [6.101338, 6.195619, 7.463067], [-0.082304, 4.442069, 6.27908], [-0.086822, 8.034629, 6.265928], [6.092327, 6.164691, 5.043856], [6.086823, 2.636331, 5.134203], [2.395584, 9.163315, 12.026936]]}}, {"cell": "clean Σ7(0001) twist boundary", "dft_version": "0.2.0", "k_mesh": [5, 5, 2], "energy_eV": -431046.17620130535, "stress_GPa": [[-1.3442, -0.006, 0.0108], [-0.006, -1.329, -0.0313], [0.0108, -0.0313, -3.2466]], "total_site_moment_bohr_magnetons": 160.09, "start_made_by": "relaxation in the learned potential PET-OMat", "start_angstrom": {"symbols": ["Co", "Co", "Co", "Co", "Co", "Co", "Co", "Co", "Co", "Co", "Co", "Co", "Co", "Co", "Co", "Co", "Co", "Co", "Co", "Co", "Co", "Co", "Co", "Co", "Co", "Co", "Co", "Co", "Co", "Co", "Co", "Co", "Co", "Co", "Co", "Co", "Co", "Co", "Co", "Co", "Co", "Co", "Co", "Co", "Co", "Co", "Co", "Co", "Co", "Co", "Co", "Co", "Co", "Co", "Co", "Co", "Co", "Co", "Co", "Co", "Co", "Co", "Co", "Co", "Co", "Co", "Co", "Co", "Co", "Co", "Co", "Co", "Co", "Co", "Co", "Co", "Co", "Co", "Co", "Co", "Co", "Co", "Co", "Co"], "cell": [[6.178, 2.140122, 0.0], [1.2356, 6.420366, 0.0], [1.2356, -3.56687, 24.167073]], "positions": [[3.109958, 3.232717, 21.205928], [8.099019, 4.728176, 19.216501], [3.102737, -1.06841, 21.168282], [1.842533, -1.735277, 19.167559], [4.30839, 1.082923, 21.205928], [3.066512, 0.329176, 19.167559], [5.570951, 3.195693, 21.205928], [4.329766, 2.503778, 19.193029], [5.565366, -1.063092, 21.180393], [5.607125, 4.547676, 19.216501], [6.792076, 1.072266, 21.168282], [5.461155, 0.375604, 19.216501], [8.036886, 3.227232, 21.168282], [6.844653, 2.497068, 19.167559], [0.62075, 0.366037, 1.018913], [8.038783, 4.641519, 23.182431], [1.853599, 2.504658, 1.017459], [1.856845, -1.771724, 23.183884], [3.093213, 4.64079, 1.018913], [3.09092, 0.359794, 23.183884], [4.332936, 6.784751, 1.018913], [4.329766, 2.503778, 23.198662], [4.329766, 2.503778, 1.002681], [4.326596, -1.777195, 23.182431], [5.568612, 4.647761, 1.017459], [5.56632, 0.366766, 23.182431], [6.802687, 6.77928, 1.017459], [6.805933, 2.502897, 23.183884], [0.560513, 0.27938, 4.984842], [5.549575, 1.774838, 2.995415], [1.814879, 2.510487, 5.033784], [0.622646, 1.780323, 3.033061], [3.198378, 4.631952, 4.984842], [1.867456, 3.935289, 3.033061], [3.052408, 0.459879, 4.984842], [3.094166, 6.070648, 3.02095], [4.329766, 2.503778, 5.008314], [3.088582, 1.811862, 2.995415], [5.593021, 4.678379, 5.033784], [4.351142, 3.924633, 2.995415], [6.816999, 6.742833, 5.033784], [5.556796, 6.075965, 3.033061], [1.35106, -1.677017, 15.078952], [6.196111, 0.234161, 17.068379], [4.862754, 3.838095, 15.116598], [3.460077, 3.582513, 17.117321], [7.140845, 2.893567, 15.078952], [5.698824, 2.717583, 17.117321], [3.261794, -0.125582, 15.078952], [1.858566, -0.349718, 17.091851], [6.800966, 5.357274, 15.104486], [4.126539, -1.165478, 17.068379], [2.90772, 2.2982, 15.116598], [7.609048, 4.162406, 17.068379], [5.218825, 1.375039, 15.116598], [3.830398, 1.211237, 17.117321], [2.564355, 4.742569, 11.098894], [6.095178, 0.264987, 13.102449], [4.855951, 3.824851, 11.100347], [3.448776, 3.620003, 13.100996], [7.151322, 2.913273, 11.098894], [5.736941, 2.708625, 13.100996], [3.273622, -0.144509, 11.098894], [1.858566, -0.349718, 13.086218], [6.800966, 5.357274, 11.115126], [5.38591, 5.152064, 13.102449], [2.922591, 2.298931, 11.100347], [1.508211, 2.094282, 13.102449], [5.210756, 1.387552, 11.100347], [3.803581, 1.182705, 13.100996], [2.463421, 4.773394, 7.132964], [7.308473, 6.684573, 9.122391], [4.829134, 3.796319, 7.084023], [3.440708, 3.632517, 9.084745], [1.050484, 0.84515, 7.132964], [5.751812, 2.709356, 9.084745], [4.532993, 6.173033, 7.132964], [1.858566, -0.349718, 9.096857], [6.800966, 5.357274, 7.109492], [5.397738, 5.133138, 9.122391], [2.960709, 2.289972, 7.084023], [1.518688, 2.113989, 9.122391], [5.199456, 1.425042, 7.084023], [3.796779, 1.169461, 9.084745]]}, "relaxed_by_dft_angstrom": {"symbols": ["Co", "Co", "Co", "Co", "Co", "Co", "Co", "Co", "Co", "Co", "Co", "Co", "Co", "Co", "Co", "Co", "Co", "Co", "Co", "Co", "Co", "Co", "Co", "Co", "Co", "Co", "Co", "Co", "Co", "Co", "Co", "Co", "Co", "Co", "Co", "Co", "Co", "Co", "Co", "Co", "Co", "Co", "Co", "Co", "Co", "Co", "Co", "Co", "Co", "Co", "Co", "Co", "Co", "Co", "Co", "Co", "Co", "Co", "Co", "Co", "Co", "Co", "Co", "Co", "Co", "Co", "Co", "Co", "Co", "Co", "Co", "Co", "Co", "Co", "Co", "Co", "Co", "Co", "Co", "Co", "Co", "Co", "Co", "Co"], "cell": [[6.178, 2.140122, 0.0], [1.2356, 6.420366, 0.0], [1.2356, -3.56687, 24.167073]], "positions": [[3.113488, 3.237392, 21.178122], [8.104955, 4.732617, 19.207993], [3.109112, -1.064983, 21.14821], [1.845696, -1.74068, 19.164713], [4.302576, 1.083643, 21.178122], [3.06961, 0.334617, 19.164713], [5.573234, 3.190298, 21.178122], [4.329766, 2.503778, 19.206269], [5.565366, -1.063092, 21.175832], [5.608003, 4.540315, 19.207993], [6.791856, 1.065032, 21.14821], [5.454341, 0.378523, 19.207993], [8.030731, 3.231041, 21.14821], [6.838393, 2.497031, 19.164713], [0.619379, 0.366729, 1.002921], [8.040153, 4.640826, 23.198422], [1.853692, 2.502887, 0.995248], [1.855358, -1.77269, 23.206095], [3.093298, 4.639257, 1.002921], [3.0925, 0.358989, 23.206095], [4.334221, 6.785591, 1.002921], [4.329766, 2.503778, 23.218346], [4.329766, 2.503778, 0.982997], [4.325311, -1.778036, 23.198422], [5.567032, 4.648567, 0.995248], [5.566234, 0.368299, 23.198422], [6.804175, 6.780246, 0.995248], [6.805841, 2.504668, 23.206095], [0.554578, 0.274939, 4.99335], [5.546044, 1.770163, 3.023222], [1.821139, 2.510525, 5.03663], [0.628802, 1.776515, 3.053133], [3.205192, 4.629032, 4.99335], [1.867677, 3.942524, 3.053133], [3.051529, 0.467241, 4.99335], [3.094166, 6.070648, 3.025511], [4.329766, 2.503778, 4.995074], [3.086298, 1.817257, 3.023222], [5.589923, 4.672939, 5.03663], [4.356956, 3.923913, 3.023222], [6.813837, 6.748235, 5.03663], [5.55042, 6.072539, 3.053133], [1.356725, -1.678507, 15.106758], [6.203522, 0.234343, 17.076887], [4.869883, 3.839346, 15.13667], [3.459219, 3.588715, 17.120167], [7.136722, 2.889405, 15.106758], [5.704623, 2.715225, 17.120167], [3.260251, -0.119931, 15.106758], [1.858566, -0.349718, 17.078611], [6.800966, 5.357274, 15.109048], [4.122676, -1.15915, 17.076887], [2.903072, 2.303748, 15.13667], [7.6055, 4.155896, 17.076887], [5.216344, 1.368239, 15.13667], [3.825457, 1.207394, 17.120167], [2.563706, 4.741177, 11.114885], [6.095826, 0.266379, 13.086458], [4.854928, 3.8263, 11.122559], [3.44701, 3.619842, 13.078785], [7.15044, 2.914531, 11.114885], [5.737685, 2.710235, 13.078785], [3.275152, -0.144374, 11.114885], [1.858566, -0.349718, 13.066533], [6.800966, 5.357274, 11.13481], [5.384381, 5.15193, 13.086458], [2.921848, 2.29732, 11.122559], [1.509092, 2.093025, 13.086458], [5.212523, 1.387713, 11.122559], [3.804604, 1.181256, 13.078785], [2.45601, 4.773212, 7.124457], [7.302807, 6.686062, 9.094585], [4.834076, 3.800162, 7.081176], [3.443188, 3.639317, 9.064674], [1.054032, 0.851659, 7.124457], [5.756461, 2.703808, 9.064674], [4.536856, 6.166706, 7.124457], [1.858566, -0.349718, 9.092295], [6.800966, 5.357274, 7.122733], [5.399281, 5.127486, 9.094585], [2.95491, 2.292331, 7.081176], [1.52281, 2.118151, 9.094585], [5.200313, 1.418841, 7.081176], [3.78965, 1.168209, 9.064674]]}}, {"cell": "Σ7(0001) twist boundary with one S", "site": "in place of one Co, 0.5 Å from site 1, with like sites only 2.26 Å apart, 10 neighbours at 2.19–2.57 Å and the next at 3.24", "energy_from_the_grain_eV": -0.606, "dft_version": "0.2.0", "k_mesh": [5, 5, 2], "energy_eV": -426820.49495153606, "stress_GPa": [[-1.595, -0.0063, 0.0204], [-0.0063, -1.575, -0.0077], [0.0204, -0.0077, -2.9644]], "total_site_moment_bohr_magnetons": 157.61, "start_made_by": "relaxation in the learned potential PET-OMat", "start_angstrom": {"symbols": ["Co", "Co", "Co", "Co", "Co", "Co", "Co", "Co", "Co", "Co", "Co", "Co", "Co", "Co", "Co", "Co", "Co", "Co", "Co", "Co", "Co", "Co", "Co", "Co", "Co", "Co", "Co", "Co", "S", "Co", "Co", "Co", "Co", "Co", "Co", "Co", "Co", "Co", "Co", "Co", "Co", "Co", "Co", "Co", "Co", "Co", "Co", "Co", "Co", "Co", "Co", "Co", "Co", "Co", "Co", "Co", "Co", "Co", "Co", "Co", "Co", "Co", "Co", "Co", "Co", "Co", "Co", "Co", "Co", "Co", "Co", "Co", "Co", "Co", "Co", "Co", "Co", "Co", "Co", "Co", "Co", "Co", "Co", "Co"], "cell": [[6.178, 2.140122, 0.0], [1.2356, 6.420366, 0.0], [1.2356, -3.56687, 24.167073]], "positions": [[3.276506, 3.426429, 21.187347], [8.237775, 4.888254, 19.17795], [3.292086, -0.874814, 21.178582], [2.062888, -1.609179, 19.183614], [4.479289, 1.281202, 21.170848], [3.207818, 0.493273, 19.223977], [5.740737, 3.402883, 21.160298], [4.469765, 2.704985, 19.199699], [5.754913, -0.837586, 21.194096], [5.848835, 4.822247, 19.218313], [6.994086, 1.27618, 21.168032], [5.701832, 0.670501, 19.218313], [8.200409, 3.437256, 21.168032], [6.973512, 2.70834, 19.173145], [0.800404, 0.568951, 1.0127], [8.217333, 4.844869, 23.217375], [2.039712, 2.708522, 1.000323], [2.033048, -1.571868, 23.223594], [3.273593, 4.84407, 1.006542], [3.270827, 0.565437, 23.213481], [4.519601, 6.99451, 1.013312], [4.510828, 2.71036, 23.221067], [4.505797, 2.709368, 1.00285], [4.5109, -1.574924, 23.207262], [5.733355, 4.855221, 1.007093], [5.744206, 0.574028, 23.207262], [6.980761, 6.978632, 1.007093], [6.979682, 2.710151, 23.215878], [0.79584, 0.563817, 4.619801], [5.702636, 1.959841, 3.026352], [2.023243, 2.763148, 5.070262], [0.80053, 2.039359, 3.018618], [3.337383, 4.835882, 5.075927], [2.053421, 4.14161, 3.046304], [3.319459, 0.618729, 5.080864], [3.318385, 6.25758, 3.003104], [4.471377, 2.663355, 5.054178], [3.263433, 2.014484, 3.054038], [5.680065, 4.862522, 5.075199], [4.505823, 4.121081, 3.054038], [6.99026, 6.931454, 5.075199], [5.737798, 6.271824, 3.074578], [1.172769, -1.871748, 15.142671], [5.962106, -0.040949, 17.085259], [4.692424, 3.612507, 15.134938], [3.272121, 3.427959, 17.129472], [6.975653, 2.704219, 15.121416], [5.607715, 2.484174, 17.120973], [3.093315, -0.319645, 15.132268], [1.682828, -0.514081, 17.104889], [6.607074, 5.141027, 15.109021], [3.871706, -1.443155, 17.085259], [2.726279, 2.10945, 15.134938], [7.473033, 4.006054, 17.126638], [5.056911, 1.162488, 15.124535], [3.690515, 1.051427, 17.079594], [2.396394, 4.548949, 11.12306], [5.924453, 0.055962, 13.092877], [4.687303, 3.61749, 11.129281], [3.27121, 3.421594, 13.085485], [6.978893, 2.709638, 11.121644], [5.569954, 2.508544, 13.084829], [3.090339, -0.352924, 11.129382], [1.681514, -0.552604, 13.087356], [6.634142, 5.149669, 11.133075], [5.207964, 4.949649, 13.092877], [2.732814, 2.097272, 11.129281], [1.333481, 1.889309, 13.091049], [5.040138, 1.18857, 11.135603], [3.629049, 0.979219, 13.086657], [2.332806, 4.49714, 7.141042], [7.142352, 6.489741, 9.117947], [4.675767, 3.695604, 7.146706], [3.275456, 3.428556, 9.101651], [0.805324, 0.574768, 6.773672], [5.595349, 2.509462, 9.042359], [4.345959, 6.004541, 7.147939], [1.663776, -0.538032, 9.057872], [6.674176, 5.193206, 7.169688], [5.228262, 4.947333, 9.117947], [2.802085, 2.078543, 7.146706], [1.332972, 1.872081, 9.034625], [4.981507, 1.195107, 7.153603], [3.615057, 0.962895, 9.125681]]}, "relaxed_by_dft_angstrom": {"symbols": ["Co", "Co", "Co", "Co", "Co", "Co", "Co", "Co", "Co", "Co", "Co", "Co", "Co", "Co", "Co", "Co", "Co", "Co", "Co", "Co", "Co", "Co", "Co", "Co", "Co", "Co", "Co", "Co", "S", "Co", "Co", "Co", "Co", "Co", "Co", "Co", "Co", "Co", "Co", "Co", "Co", "Co", "Co", "Co", "Co", "Co", "Co", "Co", "Co", "Co", "Co", "Co", "Co", "Co", "Co", "Co", "Co", "Co", "Co", "Co", "Co", "Co", "Co", "Co", "Co", "Co", "Co", "Co", "Co", "Co", "Co", "Co", "Co", "Co", "Co", "Co", "Co", "Co", "Co", "Co", "Co", "Co", "Co", "Co"], "cell": [[6.178, 2.140122, 0.0], [1.2356, 6.420366, 0.0], [1.2356, -3.56687, 24.167073]], "positions": [[3.271075, 3.420542, 21.182991], [8.23991, 4.883488, 19.177981], [3.286913, -0.878654, 21.190645], [2.053503, -1.614243, 19.174758], [4.483538, 1.275332, 21.192375], [3.206509, 0.48237, 19.22121], [5.730512, 3.401305, 21.174262], [4.461397, 2.70952, 19.178847], [5.749797, -0.838818, 21.190305], [5.846745, 4.83007, 19.220489], [6.9999, 1.278655, 21.172603], [5.701808, 0.663799, 19.223334], [8.203791, 3.438898, 21.172853], [6.979177, 2.705719, 19.194167], [0.800527, 0.566837, 1.027677], [8.214946, 4.838, 23.222044], [2.040553, 2.709229, 1.007903], [2.027878, -1.569954, 23.222717], [3.272145, 4.840835, 1.006444], [3.268762, 0.564908, 23.201772], [4.521458, 6.992043, 1.018973], [4.513792, 2.71198, 23.222469], [4.500895, 2.709573, 1.0057], [4.508885, -1.575161, 23.20201], [5.731983, 4.855524, 1.020165], [5.74314, 0.569414, 23.201837], [6.975791, 6.971643, 1.018163], [6.978055, 2.706231, 23.206836], [0.794503, 0.552126, 4.615826], [5.701848, 1.96813, 2.973349], [2.012983, 2.7629, 5.073891], [0.798977, 2.038492, 2.987127], [3.330759, 4.84832, 5.071101], [2.057379, 4.135746, 3.049911], [3.297194, 0.616929, 5.080101], [3.314528, 6.25327, 2.98104], [4.480845, 2.661795, 5.070712], [3.25914, 2.010391, 3.053556], [5.694778, 4.84382, 5.079739], [4.499956, 4.115341, 3.051927], [7.013105, 6.951869, 5.076259], [5.744426, 6.273271, 3.105847], [1.173372, -1.862181, 15.131602], [5.953498, -0.038596, 17.082723], [4.690178, 3.607044, 15.132908], [3.275788, 3.423143, 17.110376], [6.980865, 2.710678, 15.129039], [5.610412, 2.495895, 17.128606], [3.100009, -0.320376, 15.113682], [1.676892, -0.507659, 17.124772], [6.606072, 5.145407, 15.115129], [3.879766, -1.441856, 17.079802], [2.725979, 2.106747, 15.132787], [7.479452, 4.005526, 17.125002], [5.061859, 1.167456, 15.115762], [3.700378, 1.054127, 17.082911], [2.400407, 4.551485, 11.123848], [5.923807, 0.053346, 13.088315], [4.688587, 3.614839, 11.123418], [3.274451, 3.423287, 13.079798], [6.980523, 2.709618, 11.124286], [5.57238, 2.510942, 13.089752], [3.092739, -0.350116, 11.125452], [1.679907, -0.550604, 13.089729], [6.632413, 5.152044, 11.124902], [5.20907, 4.953641, 13.088426], [2.733105, 2.101785, 11.123326], [1.335349, 1.889237, 13.089508], [5.039601, 1.186419, 11.124788], [3.632903, 0.982774, 13.088199], [2.344241, 4.494345, 7.147024], [7.149178, 6.484586, 9.130238], [4.664897, 3.691252, 7.146179], [3.273351, 3.422282, 9.099125], [0.801696, 0.571634, 6.810129], [5.597234, 2.515856, 9.03621], [4.348377, 6.017715, 7.15947], [1.661391, -0.531339, 9.038212], [6.665553, 5.198718, 7.157581], [5.222368, 4.955802, 9.130129], [2.808808, 2.082086, 7.147374], [1.324867, 1.86303, 9.036813], [4.981173, 1.19332, 7.158365], [3.626393, 0.968171, 9.130694]]}}], "run_times": ["r²SCAN lattice constants in the DFT code (2 atoms): 114 s on 16 vCPUs (AMD EPYC).", "r²SCAN equation of state in the DFT code (2 atoms): 35 s on 16 vCPUs (AMD EPYC).", "vibrations with the learned potential PET-OMat (96 atoms): 72 s on 16 vCPUs (AMD EPYC).", "search for sites, and vibrations, with the learned potential PET-OMat, 4 runs (80 to 96 atoms): 92 to 279 s each on 16 vCPUs (AMD EPYC, Intel Xeon).", "r²SCAN relaxation, 11 runs (80 to 97 atoms): 153 to 4,389 s each on 60 vCPUs (AMD EPYC, Intel Xeon).", "r²SCAN relaxation, 2 runs (84 to 96 atoms): 227 to 2,105 s each on 16 vCPUs (AMD EPYC, Intel Xeon).", "search for the boundary's structure with the learned potential PET-OMat, 3 runs (80 to 96 atoms): 78 to 117 s each on 16 vCPUs (Intel Xeon)."]}